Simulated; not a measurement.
{"series": "A free film of tetragonal (P4₂/nmc) Hf0.5Zr0.5O2 with (001) faces, 6 layers of cations thick, at its crystal's own lattice, with both faces ended alike", "what_changes": "the ending", "about": "These values are gathered from the members' own records, and the series may have further members that aren't given here. A pair of members is compared in the methods that have both. The methods disagree on it if two put it in opposite orders, each by more than any stated margin, and it's otherwise too close to tell if one is within that margin. Signs are counted likewise. A percentage is null where the mean size is within the margin. Agreement between methods doesn't show that they're right.", "quantities": [{"quantity": "the film's gap, in eV", "methods_and_checks": [{"for": ["bare"], "about": "Single points, in VASP unless another code is named, on r²SCAN+rVV10 structures that the learned potential PET-MAD searched, at 0 K with static nuclei. One-shot HSE06 is HSE06's energy and levels on r²SCAN+rVV10's orbitals, without self-consistency. The crystals' ionisation energies in HSE06, one-shot or self-consistent, against 9 from photoemission on oxides and GaN: 7% off on average (our mark is 10%), and 3 are too large in size; the changes between them are 71% off (mark 50%), and 24 of 27 go the right way. This missed our marks. A search with twice the effort, from another seed, found a lower form, by over 0.02 J/m², in 0 of 40 bare films that keep their phase. The largest gain was 0.00 J/m², or 0% of their mean surface energy. The records give the forms so found, but a film with no such start may have missed as much. One-shot gaps are wider than self-consistent ones by 10% in TiO2, 32% in CeO2, and within 5% of them in our other compounds that had both."}, {"for": ["1 × (H2O taken up) on each face", "2 × (H2O taken up) on each face", "3 × (H2O taken up) on each face", "4 × (H2O taken up) on each face", "1 × (HF taken up) on each face", "2 × (HF taken up) on each face", "1 × (HCl taken up) on each face", "2 × (HCl taken up) on each face", "1 × (NH3 taken up) on each face", "2 × (NH3 taken up) on each face", "1 × (O replaced by NH) on each face", "2 × (O replaced by NH) on each face"], "about": "Single points, in VASP unless another code is named, on r²SCAN+rVV10 structures that the learned potential PET-MAD searched, at 0 K with static nuclei. One-shot HSE06 is HSE06's energy and levels on r²SCAN+rVV10's orbitals, without self-consistency. The crystals' ionisation energies in HSE06, one-shot or self-consistent, against 9 from photoemission on oxides and GaN: 7% off on average (our mark is 10%), and 3 are too large in size; the changes between them are 71% off (mark 50%), and 24 of 27 go the right way. This missed our marks. A search with twice the effort, from another seed, found a lower form, by over 0.02 J/m², in 3 of 34 films with an ending or moved ions that keep their phase. The largest gain was 0.09 J/m², or 8% of their mean surface energy. The records give the forms so found, but a film with no such start may have missed as much. With hydrogen on the faces, the levels depend on which of several nearly tied arrangements is lowest. In 33 of our first 94 watered films with several forms, those within 0.1 eV of each other differed by over 0.5 eV in the vacuum's step, and by up to 1.9 eV, or 30% of an ionisation energy. One-shot gaps are wider than self-consistent ones by 10% in TiO2, 32% in CeO2, and within 5% of them in our other compounds that had both."}, {"for": ["1 × (O replaced by 2 F) on each face", "2 × (O replaced by 2 F) on each face", "1 × (O replaced by 2 Cl) on each face", "1 × (3 O replaced by 2 N) on each face", "1 × (O added as a peroxide) on each face", "2 × (O added as a peroxide) on each face"], "about": "Single points, in VASP unless another code is named, on r²SCAN+rVV10 structures that the learned potential PET-MAD searched, at 0 K with static nuclei. One-shot HSE06 is HSE06's energy and levels on r²SCAN+rVV10's orbitals, without self-consistency. The crystals' ionisation energies in HSE06, one-shot or self-consistent, against 9 from photoemission on oxides and GaN: 7% off on average (our mark is 10%), and 3 are too large in size; the changes between them are 71% off (mark 50%), and 24 of 27 go the right way. This missed our marks. A search with twice the effort, from another seed, found a lower form, by over 0.02 J/m², in 3 of 34 films with an ending or moved ions that keep their phase. The largest gain was 0.09 J/m², or 8% of their mean surface energy. The records give the forms so found, but a film with no such start may have missed as much. One-shot gaps are wider than self-consistent ones by 10% in TiO2, 32% in CeO2, and within 5% of them in our other compounds that had both."}], "members": [{"member": "bare", "note": "A film that we count as having left this phase is 0.13 J/m² lower in r²SCAN+rVV10. Any faces with which it leaves its phase are passed over, so its faces needn't be those that it has at other thicknesses.", "r²SCAN+rVV10": 4.07, "one-shot HSE06": 5.31, "HSE06": 5.19}, {"member": "1 × (H2O taken up) on each face", "note": "It has left its phase, as it was cut, and its middle fits the polar orthorhombic (Pca2₁) crystal. The bare film that its change counts from is only metastable, 0.13 J/m² over one that has left the phase, in r²SCAN+rVV10.", "r²SCAN+rVV10": 4.38, "one-shot HSE06": 5.64, "HSE06": 5.52}, {"member": "2 × (H2O taken up) on each face", "note": "A film that we count as having left this phase is 0.21 J/m² lower in r²SCAN+rVV10. Any faces with which it leaves its phase are passed over, so its faces needn't be those that it has at other thicknesses. It takes a lower and more distorted form than the like films of HfO2 and ZrO2, with which HfO2's fails our marks. The bare film that its change counts from is only metastable, 0.13 J/m² over one that has left the phase, in r²SCAN+rVV10.", "r²SCAN+rVV10": 4.73, "one-shot HSE06": 5.98, "HSE06": 5.89}, {"member": "3 × (H2O taken up) on each face", "note": "A film that we count as having left this phase is 0.41 J/m² lower in r²SCAN+rVV10. Any faces with which it leaves its phase are passed over, so its faces needn't be those that it has at other thicknesses. The bare film that its change counts from is only metastable, 0.13 J/m² over one that has left the phase, in r²SCAN+rVV10. Some of its molecules are on no cation, and its levels depend on how those are turned, so they aren't compared."}, {"member": "4 × (H2O taken up) on each face", "note": "A film that we count as having left this phase is 0.34 J/m² lower in r²SCAN+rVV10. Any faces with which it leaves its phase are passed over, so its faces needn't be those that it has at other thicknesses. The bare film that its change counts from is only metastable, 0.13 J/m² over one that has left the phase, in r²SCAN+rVV10. Some of its molecules are on no cation, and its levels depend on how those are turned, so they aren't compared."}, {"member": "1 × (HF taken up) on each face", "note": "It has left its phase, as it was cut, and its middle fits the monoclinic (P2₁/c) crystal. The bare film that its change counts from is only metastable, 0.13 J/m² over one that has left the phase, in r²SCAN+rVV10.", "r²SCAN+rVV10": 4.63, "one-shot HSE06": 5.88, "HSE06": 5.77}, {"member": "2 × (HF taken up) on each face", "note": "A film that we count as having left this phase is 0.48 J/m² lower in r²SCAN+rVV10. Any faces with which it leaves its phase are passed over, so its faces needn't be those that it has at other thicknesses. The bare film that its change counts from is only metastable, 0.13 J/m² over one that has left the phase, in r²SCAN+rVV10.", "r²SCAN+rVV10": 4.54, "one-shot HSE06": 5.86, "HSE06": 5.71}, {"member": "1 × (HCl taken up) on each face", "note": "It has left its phase, as it was cut, and its middle fits the monoclinic (P2₁/c) crystal. The bare film that its change counts from is only metastable, 0.13 J/m² over one that has left the phase, in r²SCAN+rVV10.", "r²SCAN+rVV10": 3.93, "one-shot HSE06": 5.08, "HSE06": 4.94}, {"member": "2 × (HCl taken up) on each face", "note": "A film that we count as having left this phase is 0.08 J/m² lower in r²SCAN+rVV10. The bare film that its change counts from is only metastable, 0.13 J/m² over one that has left the phase, in r²SCAN+rVV10.", "r²SCAN+rVV10": 3.81, "one-shot HSE06": 4.98, "HSE06": 4.8}, {"member": "1 × (NH3 taken up) on each face", "note": "It has left its phase, as it was cut. The bare film that its change counts from is only metastable, 0.13 J/m² over one that has left the phase, in r²SCAN+rVV10.", "r²SCAN+rVV10": 4.57, "one-shot HSE06": 5.76, "HSE06": 5.4}, {"member": "2 × (NH3 taken up) on each face", "note": "A film that we count as having left this phase is 0.32 J/m² lower in r²SCAN+rVV10. The first empty level of the film lies so near the vacuum's that it may be a state of the vacuum. Any faces with which it leaves its phase are passed over, so its faces needn't be those that it has at other thicknesses. The bare film that its change counts from is only metastable, 0.13 J/m² over one that has left the phase, in r²SCAN+rVV10.", "r²SCAN+rVV10": 3.84, "one-shot HSE06": 4.51, "HSE06": 4.4}, {"member": "1 × (O replaced by 2 F) on each face", "note": "It has left its phase, as it was cut. The bare film that its change counts from is only metastable, 0.13 J/m² over one that has left the phase, in r²SCAN+rVV10.", "r²SCAN+rVV10": 4.55, "one-shot HSE06": 5.82, "HSE06": 5.7}, {"member": "2 × (O replaced by 2 F) on each face", "note": "A film that we count as having left this phase is 0.41 J/m² lower in r²SCAN+rVV10. Any faces with which it leaves its phase are passed over, so its faces needn't be those that it has at other thicknesses. The bare film that its change counts from is only metastable, 0.13 J/m² over one that has left the phase, in r²SCAN+rVV10.", "r²SCAN+rVV10": 4.35, "one-shot HSE06": 5.67, "HSE06": 5.51}, {"member": "1 × (O replaced by 2 Cl) on each face", "note": "A film that we count as having left this phase is 0.76 J/m² lower in r²SCAN+rVV10. Any faces with which it leaves its phase are passed over, so its faces needn't be those that it has at other thicknesses. The bare film that its change counts from is only metastable, 0.13 J/m² over one that has left the phase, in r²SCAN+rVV10."}, {"member": "1 × (O replaced by NH) on each face", "note": "A film that we count as having left this phase is 0.04 J/m² lower in r²SCAN+rVV10. The bare film that its change counts from is only metastable, 0.13 J/m² over one that has left the phase, in r²SCAN+rVV10.", "r²SCAN+rVV10": 3.22, "one-shot HSE06": 4.21, "HSE06": 4.13}, {"member": "2 × (O replaced by NH) on each face", "note": "A film that we count as having left this phase is 0.06 J/m² lower in r²SCAN+rVV10. The bare film that its change counts from is only metastable, 0.13 J/m² over one that has left the phase, in r²SCAN+rVV10.", "r²SCAN+rVV10": 2.79, "one-shot HSE06": 3.72, "HSE06": 3.65}, {"member": "1 × (3 O replaced by 2 N) on each face", "note": "It has left its phase, as it was cut, and its middle fits the polar orthorhombic (Pca2₁) crystal. The bare film that its change counts from is only metastable, 0.13 J/m² over one that has left the phase, in r²SCAN+rVV10.", "r²SCAN+rVV10": 3.36, "one-shot HSE06": 4.38, "HSE06": 4.32}, {"member": "1 × (O added as a peroxide) on each face", "note": "A film that we count as having left this phase is 0.05 J/m² lower in r²SCAN+rVV10. The bare film that its change counts from is only metastable, 0.13 J/m² over one that has left the phase, in r²SCAN+rVV10.", "r²SCAN+rVV10": 4.05, "one-shot HSE06": 5.47, "HSE06": 5.34}, {"member": "2 × (O added as a peroxide) on each face", "note": "A film that we count as having left this phase is 0.04 J/m² lower in r²SCAN+rVV10. The bare film that its change counts from is only metastable, 0.13 J/m² over one that has left the phase, in r²SCAN+rVV10.", "r²SCAN+rVV10": 3.49, "one-shot HSE06": 4.88, "HSE06": 4.69}]}, {"quantity": "the crystal's ionisation energy through the film's faces, as their mean, in eV", "methods_and_checks": [{"for": ["bare"], "about": "Single points, in VASP unless another code is named, on r²SCAN+rVV10 structures that the learned potential PET-MAD searched, at 0 K with static nuclei. One-shot HSE06 is HSE06's energy and levels on r²SCAN+rVV10's orbitals, without self-consistency. The crystals' ionisation energies in HSE06, one-shot or self-consistent, against 9 from photoemission on oxides and GaN: 7% off on average (our mark is 10%), and 3 are too large in size; the changes between them are 71% off (mark 50%), and 24 of 27 go the right way. This missed our marks. A search with twice the effort, from another seed, found a lower form, by over 0.02 J/m², in 0 of 40 bare films that keep their phase. The largest gain was 0.00 J/m², or 0% of their mean surface energy. The records give the forms so found, but a film with no such start may have missed as much. One-shot gaps are wider than self-consistent ones by 10% in TiO2, 32% in CeO2, and within 5% of them in our other compounds that had both."}, {"for": ["1 × (H2O taken up) on each face", "2 × (H2O taken up) on each face", "3 × (H2O taken up) on each face", "4 × (H2O taken up) on each face", "1 × (HF taken up) on each face", "2 × (HF taken up) on each face", "1 × (HCl taken up) on each face", "2 × (HCl taken up) on each face", "1 × (NH3 taken up) on each face", "2 × (NH3 taken up) on each face", "1 × (O replaced by NH) on each face", "2 × (O replaced by NH) on each face"], "about": "Single points, in VASP unless another code is named, on r²SCAN+rVV10 structures that the learned potential PET-MAD searched, at 0 K with static nuclei. One-shot HSE06 is HSE06's energy and levels on r²SCAN+rVV10's orbitals, without self-consistency. The crystals' ionisation energies in HSE06, one-shot or self-consistent, against 9 from photoemission on oxides and GaN: 7% off on average (our mark is 10%), and 3 are too large in size; the changes between them are 71% off (mark 50%), and 24 of 27 go the right way. This missed our marks. A search with twice the effort, from another seed, found a lower form, by over 0.02 J/m², in 3 of 34 films with an ending or moved ions that keep their phase. The largest gain was 0.09 J/m², or 8% of their mean surface energy. The records give the forms so found, but a film with no such start may have missed as much. With hydrogen on the faces, the levels depend on which of several nearly tied arrangements is lowest. In 33 of our first 94 watered films with several forms, those within 0.1 eV of each other differed by over 0.5 eV in the vacuum's step, and by up to 1.9 eV, or 30% of an ionisation energy. One-shot gaps are wider than self-consistent ones by 10% in TiO2, 32% in CeO2, and within 5% of them in our other compounds that had both."}, {"for": ["1 × (O replaced by 2 F) on each face", "2 × (O replaced by 2 F) on each face", "1 × (O replaced by 2 Cl) on each face", "1 × (3 O replaced by 2 N) on each face", "1 × (O added as a peroxide) on each face", "2 × (O added as a peroxide) on each face"], "about": "Single points, in VASP unless another code is named, on r²SCAN+rVV10 structures that the learned potential PET-MAD searched, at 0 K with static nuclei. One-shot HSE06 is HSE06's energy and levels on r²SCAN+rVV10's orbitals, without self-consistency. The crystals' ionisation energies in HSE06, one-shot or self-consistent, against 9 from photoemission on oxides and GaN: 7% off on average (our mark is 10%), and 3 are too large in size; the changes between them are 71% off (mark 50%), and 24 of 27 go the right way. This missed our marks. A search with twice the effort, from another seed, found a lower form, by over 0.02 J/m², in 3 of 34 films with an ending or moved ions that keep their phase. The largest gain was 0.09 J/m², or 8% of their mean surface energy. The records give the forms so found, but a film with no such start may have missed as much. One-shot gaps are wider than self-consistent ones by 10% in TiO2, 32% in CeO2, and within 5% of them in our other compounds that had both."}], "members": [{"member": "bare", "note": "A film that we count as having left this phase is 0.13 J/m² lower in r²SCAN+rVV10. Any faces with which it leaves its phase are passed over, so its faces needn't be those that it has at other thicknesses.", "r²SCAN+rVV10": 8.22, "one-shot HSE06": 8.93, "HSE06": 8.94}, {"member": "1 × (H2O taken up) on each face", "note": "It has left its phase, as it was cut, and its middle fits the polar orthorhombic (Pca2₁) crystal. The bare film that its change counts from is only metastable, 0.13 J/m² over one that has left the phase, in r²SCAN+rVV10."}, {"member": "2 × (H2O taken up) on each face", "note": "A film that we count as having left this phase is 0.21 J/m² lower in r²SCAN+rVV10. Any faces with which it leaves its phase are passed over, so its faces needn't be those that it has at other thicknesses. It takes a lower and more distorted form than the like films of HfO2 and ZrO2, with which HfO2's fails our marks. The bare film that its change counts from is only metastable, 0.13 J/m² over one that has left the phase, in r²SCAN+rVV10.", "r²SCAN+rVV10": 6.6, "one-shot HSE06": 7.31, "HSE06": 7.29}, {"member": "3 × (H2O taken up) on each face", "note": "A film that we count as having left this phase is 0.41 J/m² lower in r²SCAN+rVV10. Any faces with which it leaves its phase are passed over, so its faces needn't be those that it has at other thicknesses. The bare film that its change counts from is only metastable, 0.13 J/m² over one that has left the phase, in r²SCAN+rVV10. Some of its molecules are on no cation, and its levels depend on how those are turned, so they aren't compared."}, {"member": "4 × (H2O taken up) on each face", "note": "A film that we count as having left this phase is 0.34 J/m² lower in r²SCAN+rVV10. Any faces with which it leaves its phase are passed over, so its faces needn't be those that it has at other thicknesses. The bare film that its change counts from is only metastable, 0.13 J/m² over one that has left the phase, in r²SCAN+rVV10. Some of its molecules are on no cation, and its levels depend on how those are turned, so they aren't compared."}, {"member": "1 × (HF taken up) on each face", "note": "It has left its phase, as it was cut, and its middle fits the monoclinic (P2₁/c) crystal. The bare film that its change counts from is only metastable, 0.13 J/m² over one that has left the phase, in r²SCAN+rVV10."}, {"member": "2 × (HF taken up) on each face", "note": "A film that we count as having left this phase is 0.48 J/m² lower in r²SCAN+rVV10. Any faces with which it leaves its phase are passed over, so its faces needn't be those that it has at other thicknesses. The bare film that its change counts from is only metastable, 0.13 J/m² over one that has left the phase, in r²SCAN+rVV10.", "r²SCAN+rVV10": 8.03, "one-shot HSE06": 8.74, "HSE06": 8.8}, {"member": "1 × (HCl taken up) on each face", "note": "It has left its phase, as it was cut, and its middle fits the monoclinic (P2₁/c) crystal. The bare film that its change counts from is only metastable, 0.13 J/m² over one that has left the phase, in r²SCAN+rVV10."}, {"member": "2 × (HCl taken up) on each face", "note": "A film that we count as having left this phase is 0.08 J/m² lower in r²SCAN+rVV10. The bare film that its change counts from is only metastable, 0.13 J/m² over one that has left the phase, in r²SCAN+rVV10.", "r²SCAN+rVV10": 9.22, "one-shot HSE06": 9.93, "HSE06": 9.97}, {"member": "1 × (NH3 taken up) on each face", "note": "It has left its phase, as it was cut. The bare film that its change counts from is only metastable, 0.13 J/m² over one that has left the phase, in r²SCAN+rVV10."}, {"member": "2 × (NH3 taken up) on each face", "note": "A film that we count as having left this phase is 0.32 J/m² lower in r²SCAN+rVV10. The first empty level of the film lies so near the vacuum's that it may be a state of the vacuum. Any faces with which it leaves its phase are passed over, so its faces needn't be those that it has at other thicknesses. The bare film that its change counts from is only metastable, 0.13 J/m² over one that has left the phase, in r²SCAN+rVV10.", "r²SCAN+rVV10": 4.68, "one-shot HSE06": 5.4, "HSE06": 5.32}, {"member": "1 × (O replaced by 2 F) on each face", "note": "It has left its phase, as it was cut. The bare film that its change counts from is only metastable, 0.13 J/m² over one that has left the phase, in r²SCAN+rVV10."}, {"member": "2 × (O replaced by 2 F) on each face", "note": "A film that we count as having left this phase is 0.41 J/m² lower in r²SCAN+rVV10. Any faces with which it leaves its phase are passed over, so its faces needn't be those that it has at other thicknesses. The bare film that its change counts from is only metastable, 0.13 J/m² over one that has left the phase, in r²SCAN+rVV10.", "r²SCAN+rVV10": 8.72, "one-shot HSE06": 9.43, "HSE06": 9.51}, {"member": "1 × (O replaced by 2 Cl) on each face", "note": "A film that we count as having left this phase is 0.76 J/m² lower in r²SCAN+rVV10. Any faces with which it leaves its phase are passed over, so its faces needn't be those that it has at other thicknesses. The bare film that its change counts from is only metastable, 0.13 J/m² over one that has left the phase, in r²SCAN+rVV10."}, {"member": "1 × (O replaced by NH) on each face", "note": "A film that we count as having left this phase is 0.04 J/m² lower in r²SCAN+rVV10. The bare film that its change counts from is only metastable, 0.13 J/m² over one that has left the phase, in r²SCAN+rVV10.", "r²SCAN+rVV10": 7.22, "one-shot HSE06": 7.94, "HSE06": 7.94}, {"member": "2 × (O replaced by NH) on each face", "note": "A film that we count as having left this phase is 0.06 J/m² lower in r²SCAN+rVV10. The bare film that its change counts from is only metastable, 0.13 J/m² over one that has left the phase, in r²SCAN+rVV10.", "r²SCAN+rVV10": 6.4, "one-shot HSE06": 7.11, "HSE06": 7.1}, {"member": "1 × (3 O replaced by 2 N) on each face", "note": "It has left its phase, as it was cut, and its middle fits the polar orthorhombic (Pca2₁) crystal. The bare film that its change counts from is only metastable, 0.13 J/m² over one that has left the phase, in r²SCAN+rVV10."}, {"member": "1 × (O added as a peroxide) on each face", "note": "A film that we count as having left this phase is 0.05 J/m² lower in r²SCAN+rVV10. The bare film that its change counts from is only metastable, 0.13 J/m² over one that has left the phase, in r²SCAN+rVV10.", "r²SCAN+rVV10": 8.2, "one-shot HSE06": 8.92, "HSE06": 8.95}, {"member": "2 × (O added as a peroxide) on each face", "note": "A film that we count as having left this phase is 0.04 J/m² lower in r²SCAN+rVV10. The bare film that its change counts from is only metastable, 0.13 J/m² over one that has left the phase, in r²SCAN+rVV10.", "r²SCAN+rVV10": 9.4, "one-shot HSE06": 10.11, "HSE06": 10.24}]}, {"quantity": "the mean surface stress, in N/m", "methods_and_checks": [{"for": ["bare"], "about": "Single points, in VASP unless another code is named, on r²SCAN+rVV10 structures that the learned potential PET-MAD searched, at 0 K with static nuclei. One-shot HSE06 is HSE06's energy and levels on r²SCAN+rVV10's orbitals, without self-consistency. It hasn't been checked against measurements. A search with twice the effort, from another seed, found a lower form, by over 0.02 J/m², in 0 of 40 bare films that keep their phase. The largest gain was 0.00 J/m², or 0% of their mean surface energy. The records give the forms so found, but a film with no such start may have missed as much."}, {"for": ["1 × (H2O taken up) on each face", "2 × (H2O taken up) on each face", "3 × (H2O taken up) on each face", "4 × (H2O taken up) on each face", "1 × (HF taken up) on each face", "2 × (HF taken up) on each face", "1 × (HCl taken up) on each face", "2 × (HCl taken up) on each face", "1 × (NH3 taken up) on each face", "2 × (NH3 taken up) on each face", "1 × (O replaced by 2 F) on each face", "2 × (O replaced by 2 F) on each face", "1 × (O replaced by 2 Cl) on each face", "1 × (O replaced by NH) on each face", "2 × (O replaced by NH) on each face", "1 × (3 O replaced by 2 N) on each face", "1 × (O added as a peroxide) on each face", "2 × (O added as a peroxide) on each face"], "about": "Single points, in VASP unless another code is named, on r²SCAN+rVV10 structures that the learned potential PET-MAD searched, at 0 K with static nuclei. One-shot HSE06 is HSE06's energy and levels on r²SCAN+rVV10's orbitals, without self-consistency. It hasn't been checked against measurements. A search with twice the effort, from another seed, found a lower form, by over 0.02 J/m², in 3 of 34 films with an ending or moved ions that keep their phase. The largest gain was 0.09 J/m², or 8% of their mean surface energy. The records give the forms so found, but a film with no such start may have missed as much."}], "members": [{"member": "bare", "note": "A film that we count as having left this phase is 0.13 J/m² lower in r²SCAN+rVV10. Any faces with which it leaves its phase are passed over, so its faces needn't be those that it has at other thicknesses.", "r²SCAN+rVV10": 2.09}, {"member": "1 × (H2O taken up) on each face", "note": "It has left its phase, as it was cut, and its middle fits the polar orthorhombic (Pca2₁) crystal. The bare film that its change counts from is only metastable, 0.13 J/m² over one that has left the phase, in r²SCAN+rVV10."}, {"member": "2 × (H2O taken up) on each face", "note": "A film that we count as having left this phase is 0.21 J/m² lower in r²SCAN+rVV10. Any faces with which it leaves its phase are passed over, so its faces needn't be those that it has at other thicknesses. It takes a lower and more distorted form than the like films of HfO2 and ZrO2, with which HfO2's fails our marks. The bare film that its change counts from is only metastable, 0.13 J/m² over one that has left the phase, in r²SCAN+rVV10.", "r²SCAN+rVV10": -1.07}, {"member": "3 × (H2O taken up) on each face", "note": "A film that we count as having left this phase is 0.41 J/m² lower in r²SCAN+rVV10. Any faces with which it leaves its phase are passed over, so its faces needn't be those that it has at other thicknesses. The bare film that its change counts from is only metastable, 0.13 J/m² over one that has left the phase, in r²SCAN+rVV10. Some of its molecules are on no cation, and its levels depend on how those are turned, so they aren't compared.", "r²SCAN+rVV10": -0.62}, {"member": "4 × (H2O taken up) on each face", "note": "A film that we count as having left this phase is 0.34 J/m² lower in r²SCAN+rVV10. Any faces with which it leaves its phase are passed over, so its faces needn't be those that it has at other thicknesses. The bare film that its change counts from is only metastable, 0.13 J/m² over one that has left the phase, in r²SCAN+rVV10. Some of its molecules are on no cation, and its levels depend on how those are turned, so they aren't compared.", "r²SCAN+rVV10": -1.03}, {"member": "1 × (HF taken up) on each face", "note": "It has left its phase, as it was cut, and its middle fits the monoclinic (P2₁/c) crystal. The bare film that its change counts from is only metastable, 0.13 J/m² over one that has left the phase, in r²SCAN+rVV10."}, {"member": "2 × (HF taken up) on each face", "note": "A film that we count as having left this phase is 0.48 J/m² lower in r²SCAN+rVV10. Any faces with which it leaves its phase are passed over, so its faces needn't be those that it has at other thicknesses. The bare film that its change counts from is only metastable, 0.13 J/m² over one that has left the phase, in r²SCAN+rVV10.", "r²SCAN+rVV10": -2.11}, {"member": "1 × (HCl taken up) on each face", "note": "It has left its phase, as it was cut, and its middle fits the monoclinic (P2₁/c) crystal. The bare film that its change counts from is only metastable, 0.13 J/m² over one that has left the phase, in r²SCAN+rVV10."}, {"member": "2 × (HCl taken up) on each face", "note": "A film that we count as having left this phase is 0.08 J/m² lower in r²SCAN+rVV10. The bare film that its change counts from is only metastable, 0.13 J/m² over one that has left the phase, in r²SCAN+rVV10.", "r²SCAN+rVV10": -4.23}, {"member": "1 × (NH3 taken up) on each face", "note": "It has left its phase, as it was cut. The bare film that its change counts from is only metastable, 0.13 J/m² over one that has left the phase, in r²SCAN+rVV10."}, {"member": "2 × (NH3 taken up) on each face", "note": "A film that we count as having left this phase is 0.32 J/m² lower in r²SCAN+rVV10. The first empty level of the film lies so near the vacuum's that it may be a state of the vacuum. Any faces with which it leaves its phase are passed over, so its faces needn't be those that it has at other thicknesses. The bare film that its change counts from is only metastable, 0.13 J/m² over one that has left the phase, in r²SCAN+rVV10.", "r²SCAN+rVV10": -0.51}, {"member": "1 × (O replaced by 2 F) on each face", "note": "It has left its phase, as it was cut. The bare film that its change counts from is only metastable, 0.13 J/m² over one that has left the phase, in r²SCAN+rVV10."}, {"member": "2 × (O replaced by 2 F) on each face", "note": "A film that we count as having left this phase is 0.41 J/m² lower in r²SCAN+rVV10. Any faces with which it leaves its phase are passed over, so its faces needn't be those that it has at other thicknesses. The bare film that its change counts from is only metastable, 0.13 J/m² over one that has left the phase, in r²SCAN+rVV10.", "r²SCAN+rVV10": -3.3}, {"member": "1 × (O replaced by 2 Cl) on each face", "note": "A film that we count as having left this phase is 0.76 J/m² lower in r²SCAN+rVV10. Any faces with which it leaves its phase are passed over, so its faces needn't be those that it has at other thicknesses. The bare film that its change counts from is only metastable, 0.13 J/m² over one that has left the phase, in r²SCAN+rVV10."}, {"member": "1 × (O replaced by NH) on each face", "note": "A film that we count as having left this phase is 0.04 J/m² lower in r²SCAN+rVV10. The bare film that its change counts from is only metastable, 0.13 J/m² over one that has left the phase, in r²SCAN+rVV10.", "r²SCAN+rVV10": 1.32}, {"member": "2 × (O replaced by NH) on each face", "note": "A film that we count as having left this phase is 0.06 J/m² lower in r²SCAN+rVV10. The bare film that its change counts from is only metastable, 0.13 J/m² over one that has left the phase, in r²SCAN+rVV10.", "r²SCAN+rVV10": 0.41}, {"member": "1 × (3 O replaced by 2 N) on each face", "note": "It has left its phase, as it was cut, and its middle fits the polar orthorhombic (Pca2₁) crystal. The bare film that its change counts from is only metastable, 0.13 J/m² over one that has left the phase, in r²SCAN+rVV10."}, {"member": "1 × (O added as a peroxide) on each face", "note": "A film that we count as having left this phase is 0.05 J/m² lower in r²SCAN+rVV10. The bare film that its change counts from is only metastable, 0.13 J/m² over one that has left the phase, in r²SCAN+rVV10.", "r²SCAN+rVV10": 2.33}, {"member": "2 × (O added as a peroxide) on each face", "note": "A film that we count as having left this phase is 0.04 J/m² lower in r²SCAN+rVV10. The bare film that its change counts from is only metastable, 0.13 J/m² over one that has left the phase, in r²SCAN+rVV10.", "r²SCAN+rVV10": -0.89}]}, {"quantity": "the mean surface energy of its two faces, against free H2O at 0 K, in J/m²", "methods_and_checks": ["Single points, in VASP unless another code is named, on r²SCAN+rVV10 structures that the learned potential PET-MAD searched, at 0 K with static nuclei. One-shot HSE06 is HSE06's energy and levels on r²SCAN+rVV10's orbitals, without self-consistency. r²SCAN+rVV10's adsorption energies of water, with no vibrations, against 10 heats measured on oxides' powders: 39% off on average (our mark is 25%), and 10 are too large in size; the changes between them are 59% off (mark 50%), and 26 of 33 go the right way. This missed our marks. r²SCAN+rVV10's adsorption energies of water and ammonia, with no vibrations, against 6 from thermal desorption off single faces of TiO2 and MgO: 24% off on average (our mark is 25%), and 5 are too large in size; the changes between them are 40% off (mark 50%), and 6 of 6 go the right way. This met our marks. r²SCAN+rVV10's surface energies with water, against 7 measured on powders: 62% off on average (our mark is 25%), and 0 are too large in size; the changes between them are 92% off (mark 50%), and 13 of 17 go the right way. This missed our marks. A search with twice the effort, from another seed, found a lower form, by over 0.02 J/m², in 3 of 34 films with an ending or moved ions that keep their phase. The largest gain was 0.09 J/m², or 8% of their mean surface energy. The records give the forms so found, but a film with no such start may have missed as much."], "members": [{"member": "1 × (H2O taken up) on each face", "note": "It has left its phase, as it was cut, and its middle fits the polar orthorhombic (Pca2₁) crystal. The bare film that its change counts from is only metastable, 0.13 J/m² over one that has left the phase, in r²SCAN+rVV10."}, {"member": "2 × (H2O taken up) on each face", "note": "A film that we count as having left this phase is 0.21 J/m² lower in r²SCAN+rVV10. Any faces with which it leaves its phase are passed over, so its faces needn't be those that it has at other thicknesses. It takes a lower and more distorted form than the like films of HfO2 and ZrO2, with which HfO2's fails our marks. The bare film that its change counts from is only metastable, 0.13 J/m² over one that has left the phase, in r²SCAN+rVV10.", "r²SCAN+rVV10": -0.11, "r²SCAN": -0.181, "PBEsol": -0.203, "LDA": -0.446, "one-shot HSE06": -0.063, "HSE06": -0.064}, {"member": "3 × (H2O taken up) on each face", "note": "A film that we count as having left this phase is 0.41 J/m² lower in r²SCAN+rVV10. Any faces with which it leaves its phase are passed over, so its faces needn't be those that it has at other thicknesses. The bare film that its change counts from is only metastable, 0.13 J/m² over one that has left the phase, in r²SCAN+rVV10. Some of its molecules are on no cation, and its levels depend on how those are turned, so they aren't compared.", "r²SCAN+rVV10": -0.324, "r²SCAN": -0.288, "PBEsol": -0.432, "LDA": -0.952, "one-shot HSE06": -0.057, "HSE06": -0.067}, {"member": "4 × (H2O taken up) on each face", "note": "A film that we count as having left this phase is 0.34 J/m² lower in r²SCAN+rVV10. Any faces with which it leaves its phase are passed over, so its faces needn't be those that it has at other thicknesses. The bare film that its change counts from is only metastable, 0.13 J/m² over one that has left the phase, in r²SCAN+rVV10. Some of its molecules are on no cation, and its levels depend on how those are turned, so they aren't compared.", "r²SCAN+rVV10": -0.901, "r²SCAN": -0.783, "PBEsol": -0.989, "LDA": -1.763, "one-shot HSE06": -0.46, "HSE06": -0.474}], "agreement": {"margin": 0.02, "all methods": {"on_each_member's_sign": {"agree": 3, "disagree": 0}, "on_each_pair's_order": {"agree": 2, "disagree": 0, "too_close_to_tell": 1}}, "r²SCAN against r²SCAN+rVV10": {"on_each_member's_sign": {"agree": 3, "disagree": 0}, "on_each_pair's_order": {"agree": 3, "disagree": 0}, "mean_difference": 0.0277, "mean_absolute_difference_as_percent_of_the_mean_size": 16.9, "mean_absolute_difference_in_changes_between_members_as_percent_of_their_mean_size": 23.9}, "PBEsol against r²SCAN+rVV10": {"on_each_member's_sign": {"agree": 3, "disagree": 0}, "on_each_pair's_order": {"agree": 3, "disagree": 0}, "mean_difference": -0.0963, "mean_absolute_difference_as_percent_of_the_mean_size": 21.6, "mean_absolute_difference_in_changes_between_members_as_percent_of_their_mean_size": 2.5}, "LDA against r²SCAN+rVV10": {"on_each_member's_sign": {"agree": 3, "disagree": 0}, "on_each_pair's_order": {"agree": 3, "disagree": 0}, "mean_difference": -0.609, "mean_absolute_difference_as_percent_of_the_mean_size": 136.8, "mean_absolute_difference_in_changes_between_members_as_percent_of_their_mean_size": 66.5}, "one-shot HSE06 against r²SCAN+rVV10": {"on_each_member's_sign": {"agree": 3, "disagree": 0}, "on_each_pair's_order": {"agree": 2, "disagree": 0, "too_close_to_tell": 1}, "mean_difference": 0.252, "mean_absolute_difference_as_percent_of_the_mean_size": 56.6, "mean_absolute_difference_in_changes_between_members_as_percent_of_their_mean_size": 49.8}, "HSE06 against r²SCAN+rVV10": {"on_each_member's_sign": {"agree": 3, "disagree": 0}, "on_each_pair's_order": {"agree": 2, "disagree": 0, "too_close_to_tell": 1}, "mean_difference": 0.243, "mean_absolute_difference_as_percent_of_the_mean_size": 54.7, "mean_absolute_difference_in_changes_between_members_as_percent_of_their_mean_size": 48.2}}}, {"quantity": "the film's energy over the compound's usual crystal, against free H2O at 0 K, in meV per cation", "methods_and_checks": ["Single points, in VASP unless another code is named, on r²SCAN+rVV10 structures that the learned potential PET-MAD searched, at 0 K with static nuclei. One-shot HSE06 is HSE06's energy and levels on r²SCAN+rVV10's orbitals, without self-consistency. r²SCAN+rVV10's adsorption energies of water, with no vibrations, against 10 heats measured on oxides' powders: 39% off on average (our mark is 25%), and 10 are too large in size; the changes between them are 59% off (mark 50%), and 26 of 33 go the right way. This missed our marks. r²SCAN+rVV10's adsorption energies of water and ammonia, with no vibrations, against 6 from thermal desorption off single faces of TiO2 and MgO: 24% off on average (our mark is 25%), and 5 are too large in size; the changes between them are 40% off (mark 50%), and 6 of 6 go the right way. This met our marks. r²SCAN+rVV10's surface energies with water, against 7 measured on powders: 62% off on average (our mark is 25%), and 0 are too large in size; the changes between them are 92% off (mark 50%), and 13 of 17 go the right way. This missed our marks. A search with twice the effort, from another seed, found a lower form, by over 0.02 J/m², in 3 of 34 films with an ending or moved ions that keep their phase. The largest gain was 0.09 J/m², or 8% of their mean surface energy. The records give the forms so found, but a film with no such start may have missed as much."], "members": [{"member": "1 × (H2O taken up) on each face", "note": "It has left its phase, as it was cut, and its middle fits the polar orthorhombic (Pca2₁) crystal. The bare film that its change counts from is only metastable, 0.13 J/m² over one that has left the phase, in r²SCAN+rVV10.", "r²SCAN+rVV10": 186.5, "r²SCAN": 161.4, "PBEsol": 148.7, "LDA": 125.4, "one-shot HSE06": 171.0, "HSE06": 170.3}, {"member": "2 × (H2O taken up) on each face", "note": "A film that we count as having left this phase is 0.21 J/m² lower in r²SCAN+rVV10. Any faces with which it leaves its phase are passed over, so its faces needn't be those that it has at other thicknesses. It takes a lower and more distorted form than the like films of HfO2 and ZrO2, with which HfO2's fails our marks. The bare film that its change counts from is only metastable, 0.13 J/m² over one that has left the phase, in r²SCAN+rVV10.", "r²SCAN+rVV10": 65.2, "r²SCAN": 65.5, "PBEsol": 52.4, "LDA": -34.5, "one-shot HSE06": 108.8, "HSE06": 107.3}, {"member": "3 × (H2O taken up) on each face", "note": "A film that we count as having left this phase is 0.41 J/m² lower in r²SCAN+rVV10. Any faces with which it leaves its phase are passed over, so its faces needn't be those that it has at other thicknesses. The bare film that its change counts from is only metastable, 0.13 J/m² over one that has left the phase, in r²SCAN+rVV10. Some of its molecules are on no cation, and its levels depend on how those are turned, so they aren't compared.", "r²SCAN+rVV10": 8.1, "r²SCAN": 37.0, "PBEsol": -8.4, "LDA": -169.3, "one-shot HSE06": 110.2, "HSE06": 106.5}, {"member": "4 × (H2O taken up) on each face", "note": "A film that we count as having left this phase is 0.34 J/m² lower in r²SCAN+rVV10. Any faces with which it leaves its phase are passed over, so its faces needn't be those that it has at other thicknesses. The bare film that its change counts from is only metastable, 0.13 J/m² over one that has left the phase, in r²SCAN+rVV10. Some of its molecules are on no cation, and its levels depend on how those are turned, so they aren't compared.", "r²SCAN+rVV10": -145.8, "r²SCAN": -95.1, "PBEsol": -157.1, "LDA": -385.5, "one-shot HSE06": 3.0, "HSE06": -2.1}], "agreement": {"margin": 3.0, "all methods": {"on_each_member's_sign": {"agree": 1, "disagree": 2, "too_close_to_tell": 1}, "on_each_pair's_order": {"agree": 5, "disagree": 0, "too_close_to_tell": 1}}, "r²SCAN against r²SCAN+rVV10": {"on_each_member's_sign": {"agree": 4, "disagree": 0}, "on_each_pair's_order": {"agree": 6, "disagree": 0}, "mean_difference": 13.7, "mean_absolute_difference_as_percent_of_the_mean_size": 25.9, "mean_absolute_difference_in_changes_between_members_as_percent_of_their_mean_size": 24.3}, "PBEsol against r²SCAN+rVV10": {"on_each_member's_sign": {"agree": 3, "disagree": 1}, "on_each_pair's_order": {"agree": 6, "disagree": 0}, "mean_difference": -19.6, "mean_absolute_difference_as_percent_of_the_mean_size": 19.3, "mean_absolute_difference_in_changes_between_members_as_percent_of_their_mean_size": 7.9}, "LDA against r²SCAN+rVV10": {"on_each_member's_sign": {"agree": 2, "disagree": 2}, "on_each_pair's_order": {"agree": 6, "disagree": 0}, "mean_difference": -144.0, "mean_absolute_difference_as_percent_of_the_mean_size": 142.5, "mean_absolute_difference_in_changes_between_members_as_percent_of_their_mean_size": 58.2}, "one-shot HSE06 against r²SCAN+rVV10": {"on_each_member's_sign": {"agree": 3, "disagree": 0, "too_close_to_tell": 1}, "on_each_pair's_order": {"agree": 5, "disagree": 0, "too_close_to_tell": 1}, "mean_difference": 69.8, "mean_absolute_difference_as_percent_of_the_mean_size": 76.4, "mean_absolute_difference_in_changes_between_members_as_percent_of_their_mean_size": 52.3}, "HSE06 against r²SCAN+rVV10": {"on_each_member's_sign": {"agree": 3, "disagree": 0, "too_close_to_tell": 1}, "on_each_pair's_order": {"agree": 5, "disagree": 0, "too_close_to_tell": 1}, "mean_difference": 67.0, "mean_absolute_difference_as_percent_of_the_mean_size": 74.1, "mean_absolute_difference_in_changes_between_members_as_percent_of_their_mean_size": 50.9}}}, {"quantity": "the energy of the change from the bare film, against free H2O at 0 K, in eV for each (H2O taken up)", "methods_and_checks": ["Single points, in VASP unless another code is named, on r²SCAN+rVV10 structures that the learned potential PET-MAD searched, at 0 K with static nuclei. One-shot HSE06 is HSE06's energy and levels on r²SCAN+rVV10's orbitals, without self-consistency. r²SCAN+rVV10's adsorption energies of water, with no vibrations, against 10 heats measured on oxides' powders: 39% off on average (our mark is 25%), and 10 are too large in size; the changes between them are 59% off (mark 50%), and 26 of 33 go the right way. This missed our marks. r²SCAN+rVV10's adsorption energies of water and ammonia, with no vibrations, against 6 from thermal desorption off single faces of TiO2 and MgO: 24% off on average (our mark is 25%), and 5 are too large in size; the changes between them are 40% off (mark 50%), and 6 of 6 go the right way. This met our marks. r²SCAN+rVV10's surface energies with water, against 7 measured on powders: 62% off on average (our mark is 25%), and 0 are too large in size; the changes between them are 92% off (mark 50%), and 13 of 17 go the right way. This missed our marks. A search with twice the effort, from another seed, found a lower form, by over 0.02 J/m², in 3 of 34 films with an ending or moved ions that keep their phase. The largest gain was 0.09 J/m², or 8% of their mean surface energy. The records give the forms so found, but a film with no such start may have missed as much."], "members": [{"member": "1 × (H2O taken up) on each face", "note": "It has left its phase, as it was cut, and its middle fits the polar orthorhombic (Pca2₁) crystal. The bare film that its change counts from is only metastable, 0.13 J/m² over one that has left the phase, in r²SCAN+rVV10.", "r²SCAN+rVV10": -2.172, "r²SCAN": -1.996, "PBEsol": -1.98, "LDA": -2.481, "one-shot HSE06": -1.804, "HSE06": -1.802}, {"member": "2 × (H2O taken up) on each face", "note": "A film that we count as having left this phase is 0.21 J/m² lower in r²SCAN+rVV10. Any faces with which it leaves its phase are passed over, so its faces needn't be those that it has at other thicknesses. It takes a lower and more distorted form than the like films of HfO2 and ZrO2, with which HfO2's fails our marks. The bare film that its change counts from is only metastable, 0.13 J/m² over one that has left the phase, in r²SCAN+rVV10.", "r²SCAN+rVV10": -1.45, "r²SCAN": -1.286, "PBEsol": -1.278, "LDA": -1.72, "one-shot HSE06": -1.088, "HSE06": -1.09}, {"member": "3 × (H2O taken up) on each face", "note": "A film that we count as having left this phase is 0.41 J/m² lower in r²SCAN+rVV10. Any faces with which it leaves its phase are passed over, so its faces needn't be those that it has at other thicknesses. The bare film that its change counts from is only metastable, 0.13 J/m² over one that has left the phase, in r²SCAN+rVV10. Some of its molecules are on no cation, and its levels depend on how those are turned, so they aren't compared.", "r²SCAN+rVV10": -1.081, "r²SCAN": -0.914, "PBEsol": -0.974, "LDA": -1.416, "one-shot HSE06": -0.723, "HSE06": -0.728}, {"member": "4 × (H2O taken up) on each face", "note": "A film that we count as having left this phase is 0.34 J/m² lower in r²SCAN+rVV10. Any faces with which it leaves its phase are passed over, so its faces needn't be those that it has at other thicknesses. The bare film that its change counts from is only metastable, 0.13 J/m² over one that has left the phase, in r²SCAN+rVV10. Some of its molecules are on no cation, and its levels depend on how those are turned, so they aren't compared.", "r²SCAN+rVV10": -1.041, "r²SCAN": -0.884, "PBEsol": -0.954, "LDA": -1.387, "one-shot HSE06": -0.703, "HSE06": -0.709}], "agreement": {"margin": 0.03, "all methods": {"on_each_member's_sign": {"agree": 4, "disagree": 0}, "on_each_pair's_order": {"agree": 5, "disagree": 0, "too_close_to_tell": 1}}, "r²SCAN against r²SCAN+rVV10": {"on_each_member's_sign": {"agree": 4, "disagree": 0}, "on_each_pair's_order": {"agree": 5, "disagree": 0, "too_close_to_tell": 1}, "mean_difference": 0.166, "mean_absolute_difference_as_percent_of_the_mean_size": 11.6, "mean_absolute_difference_in_changes_between_members_as_percent_of_their_mean_size": 1.6}, "PBEsol against r²SCAN+rVV10": {"on_each_member's_sign": {"agree": 4, "disagree": 0}, "on_each_pair's_order": {"agree": 5, "disagree": 0, "too_close_to_tell": 1}, "mean_difference": 0.14, "mean_absolute_difference_as_percent_of_the_mean_size": 9.7, "mean_absolute_difference_in_changes_between_members_as_percent_of_their_mean_size": 10.1}, "LDA against r²SCAN+rVV10": {"on_each_member's_sign": {"agree": 4, "disagree": 0}, "on_each_pair's_order": {"agree": 5, "disagree": 0, "too_close_to_tell": 1}, "mean_difference": -0.315, "mean_absolute_difference_as_percent_of_the_mean_size": 21.9, "mean_absolute_difference_in_changes_between_members_as_percent_of_their_mean_size": 6.8}, "one-shot HSE06 against r²SCAN+rVV10": {"on_each_member's_sign": {"agree": 4, "disagree": 0}, "on_each_pair's_order": {"agree": 5, "disagree": 0, "too_close_to_tell": 1}, "mean_difference": 0.356, "mean_absolute_difference_as_percent_of_the_mean_size": 24.8, "mean_absolute_difference_in_changes_between_members_as_percent_of_their_mean_size": 2.5}, "HSE06 against r²SCAN+rVV10": {"on_each_member's_sign": {"agree": 4, "disagree": 0}, "on_each_pair's_order": {"agree": 5, "disagree": 0, "too_close_to_tell": 1}, "mean_difference": 0.354, "mean_absolute_difference_as_percent_of_the_mean_size": 24.6, "mean_absolute_difference_in_changes_between_members_as_percent_of_their_mean_size": 3.2}}}, {"quantity": "the film's energy over the compound's usual crystal, against free HF at 0 K, in meV per cation", "methods_and_checks": ["Single points, in VASP unless another code is named, on r²SCAN+rVV10 structures that the learned potential PET-MAD searched, at 0 K with static nuclei. One-shot HSE06 is HSE06's energy and levels on r²SCAN+rVV10's orbitals, without self-consistency. It hasn't been checked against measurements. A search with twice the effort, from another seed, found a lower form, by over 0.02 J/m², in 3 of 34 films with an ending or moved ions that keep their phase. The largest gain was 0.09 J/m², or 8% of their mean surface energy. The records give the forms so found, but a film with no such start may have missed as much."], "members": [{"member": "1 × (HF taken up) on each face", "note": "It has left its phase, as it was cut, and its middle fits the monoclinic (P2₁/c) crystal. The bare film that its change counts from is only metastable, 0.13 J/m² over one that has left the phase, in r²SCAN+rVV10.", "r²SCAN+rVV10": 102.9, "r²SCAN": 63.1, "PBEsol": 56.7, "LDA": 35.1, "one-shot HSE06": 58.4, "HSE06": 57.6}, {"member": "2 × (HF taken up) on each face", "note": "A film that we count as having left this phase is 0.48 J/m² lower in r²SCAN+rVV10. Any faces with which it leaves its phase are passed over, so its faces needn't be those that it has at other thicknesses. The bare film that its change counts from is only metastable, 0.13 J/m² over one that has left the phase, in r²SCAN+rVV10.", "r²SCAN+rVV10": -54.5, "r²SCAN": -58.8, "PBEsol": -40.3, "LDA": -145.4, "one-shot HSE06": 0.9, "HSE06": -1.5}], "agreement": {"margin": 3.0, "all methods": {"on_each_member's_sign": {"agree": 1, "disagree": 0, "too_close_to_tell": 1}, "on_each_pair's_order": {"agree": 1, "disagree": 0}}, "r²SCAN against r²SCAN+rVV10": {"on_each_member's_sign": {"agree": 2, "disagree": 0}, "on_each_pair's_order": {"agree": 1, "disagree": 0}, "mean_difference": -22.1, "mean_absolute_difference_as_percent_of_the_mean_size": 28.0, "mean_absolute_difference_in_changes_between_members_as_percent_of_their_mean_size": 22.6}, "PBEsol against r²SCAN+rVV10": {"on_each_member's_sign": {"agree": 2, "disagree": 0}, "on_each_pair's_order": {"agree": 1, "disagree": 0}, "mean_difference": -16.0, "mean_absolute_difference_as_percent_of_the_mean_size": 38.4, "mean_absolute_difference_in_changes_between_members_as_percent_of_their_mean_size": 38.4}, "LDA against r²SCAN+rVV10": {"on_each_member's_sign": {"agree": 2, "disagree": 0}, "on_each_pair's_order": {"agree": 1, "disagree": 0}, "mean_difference": -79.4, "mean_absolute_difference_as_percent_of_the_mean_size": 100.8, "mean_absolute_difference_in_changes_between_members_as_percent_of_their_mean_size": 14.7}, "one-shot HSE06 against r²SCAN+rVV10": {"on_each_member's_sign": {"agree": 1, "disagree": 0, "too_close_to_tell": 1}, "on_each_pair's_order": {"agree": 1, "disagree": 0}, "mean_difference": 5.45, "mean_absolute_difference_as_percent_of_the_mean_size": 63.5, "mean_absolute_difference_in_changes_between_members_as_percent_of_their_mean_size": 63.5}, "HSE06 against r²SCAN+rVV10": {"on_each_member's_sign": {"agree": 1, "disagree": 0, "too_close_to_tell": 1}, "on_each_pair's_order": {"agree": 1, "disagree": 0}, "mean_difference": 3.85, "mean_absolute_difference_as_percent_of_the_mean_size": 62.5, "mean_absolute_difference_in_changes_between_members_as_percent_of_their_mean_size": 62.5}}}, {"quantity": "the energy of the change from the bare film, against free HF at 0 K, in eV for each (HF taken up)", "methods_and_checks": ["Single points, in VASP unless another code is named, on r²SCAN+rVV10 structures that the learned potential PET-MAD searched, at 0 K with static nuclei. One-shot HSE06 is HSE06's energy and levels on r²SCAN+rVV10's orbitals, without self-consistency. It hasn't been checked against measurements. A search with twice the effort, from another seed, found a lower form, by over 0.02 J/m², in 3 of 34 films with an ending or moved ions that keep their phase. The largest gain was 0.09 J/m², or 8% of their mean surface energy. The records give the forms so found, but a film with no such start may have missed as much."], "members": [{"member": "1 × (HF taken up) on each face", "note": "It has left its phase, as it was cut, and its middle fits the monoclinic (P2₁/c) crystal. The bare film that its change counts from is only metastable, 0.13 J/m² over one that has left the phase, in r²SCAN+rVV10.", "r²SCAN+rVV10": -2.674, "r²SCAN": -2.586, "PBEsol": -2.531, "LDA": -3.022, "one-shot HSE06": -2.479, "HSE06": -2.478}, {"member": "2 × (HF taken up) on each face", "note": "A film that we count as having left this phase is 0.48 J/m² lower in r²SCAN+rVV10. Any faces with which it leaves its phase are passed over, so its faces needn't be those that it has at other thicknesses. The bare film that its change counts from is only metastable, 0.13 J/m² over one that has left the phase, in r²SCAN+rVV10.", "r²SCAN+rVV10": -1.809, "r²SCAN": -1.659, "PBEsol": -1.557, "LDA": -2.053, "one-shot HSE06": -1.412, "HSE06": -1.416}], "agreement": {"margin": 0.03, "all methods": {"on_each_member's_sign": {"agree": 2, "disagree": 0}, "on_each_pair's_order": {"agree": 1, "disagree": 0}}, "r²SCAN against r²SCAN+rVV10": {"on_each_member's_sign": {"agree": 2, "disagree": 0}, "on_each_pair's_order": {"agree": 1, "disagree": 0}, "mean_difference": 0.119, "mean_absolute_difference_as_percent_of_the_mean_size": 5.3, "mean_absolute_difference_in_changes_between_members_as_percent_of_their_mean_size": 7.2}, "PBEsol against r²SCAN+rVV10": {"on_each_member's_sign": {"agree": 2, "disagree": 0}, "on_each_pair's_order": {"agree": 1, "disagree": 0}, "mean_difference": 0.197, "mean_absolute_difference_as_percent_of_the_mean_size": 8.8, "mean_absolute_difference_in_changes_between_members_as_percent_of_their_mean_size": 12.6}, "LDA against r²SCAN+rVV10": {"on_each_member's_sign": {"agree": 2, "disagree": 0}, "on_each_pair's_order": {"agree": 1, "disagree": 0}, "mean_difference": -0.296, "mean_absolute_difference_as_percent_of_the_mean_size": 13.2, "mean_absolute_difference_in_changes_between_members_as_percent_of_their_mean_size": 12.0}, "one-shot HSE06 against r²SCAN+rVV10": {"on_each_member's_sign": {"agree": 2, "disagree": 0}, "on_each_pair's_order": {"agree": 1, "disagree": 0}, "mean_difference": 0.296, "mean_absolute_difference_as_percent_of_the_mean_size": 13.2, "mean_absolute_difference_in_changes_between_members_as_percent_of_their_mean_size": 23.4}, "HSE06 against r²SCAN+rVV10": {"on_each_member's_sign": {"agree": 2, "disagree": 0}, "on_each_pair's_order": {"agree": 1, "disagree": 0}, "mean_difference": 0.294, "mean_absolute_difference_as_percent_of_the_mean_size": 13.1, "mean_absolute_difference_in_changes_between_members_as_percent_of_their_mean_size": 22.8}}}, {"quantity": "the film's energy over the compound's usual crystal, against free HCl at 0 K, in meV per cation", "methods_and_checks": ["Single points, in VASP unless another code is named, on r²SCAN+rVV10 structures that the learned potential PET-MAD searched, at 0 K with static nuclei. One-shot HSE06 is HSE06's energy and levels on r²SCAN+rVV10's orbitals, without self-consistency. It hasn't been checked against measurements. A search with twice the effort, from another seed, found a lower form, by over 0.02 J/m², in 3 of 34 films with an ending or moved ions that keep their phase. The largest gain was 0.09 J/m², or 8% of their mean surface energy. The records give the forms so found, but a film with no such start may have missed as much."], "members": [{"member": "1 × (HCl taken up) on each face", "note": "It has left its phase, as it was cut, and its middle fits the monoclinic (P2₁/c) crystal. The bare film that its change counts from is only metastable, 0.13 J/m² over one that has left the phase, in r²SCAN+rVV10.", "r²SCAN+rVV10": 203.5, "r²SCAN": 173.6, "PBEsol": 162.9, "LDA": 153.5, "one-shot HSE06": 153.1, "HSE06": 152.4}, {"member": "2 × (HCl taken up) on each face", "note": "A film that we count as having left this phase is 0.08 J/m² lower in r²SCAN+rVV10. The bare film that its change counts from is only metastable, 0.13 J/m² over one that has left the phase, in r²SCAN+rVV10.", "r²SCAN+rVV10": 46.8, "r²SCAN": 72.7, "PBEsol": 55.1, "LDA": -45.3, "one-shot HSE06": 105.3, "HSE06": 102.9}], "agreement": {"margin": 3.0, "all methods": {"on_each_member's_sign": {"agree": 1, "disagree": 1}, "on_each_pair's_order": {"agree": 1, "disagree": 0}}, "r²SCAN against r²SCAN+rVV10": {"on_each_member's_sign": {"agree": 2, "disagree": 0}, "on_each_pair's_order": {"agree": 1, "disagree": 0}, "mean_difference": -2.0, "mean_absolute_difference_as_percent_of_the_mean_size": 22.3, "mean_absolute_difference_in_changes_between_members_as_percent_of_their_mean_size": 35.6}, "PBEsol against r²SCAN+rVV10": {"on_each_member's_sign": {"agree": 2, "disagree": 0}, "on_each_pair's_order": {"agree": 1, "disagree": 0}, "mean_difference": -16.1, "mean_absolute_difference_as_percent_of_the_mean_size": 19.5, "mean_absolute_difference_in_changes_between_members_as_percent_of_their_mean_size": 31.2}, "LDA against r²SCAN+rVV10": {"on_each_member's_sign": {"agree": 1, "disagree": 1}, "on_each_pair's_order": {"agree": 1, "disagree": 0}, "mean_difference": -71.0, "mean_absolute_difference_as_percent_of_the_mean_size": 56.8, "mean_absolute_difference_in_changes_between_members_as_percent_of_their_mean_size": 26.9}, "one-shot HSE06 against r²SCAN+rVV10": {"on_each_member's_sign": {"agree": 2, "disagree": 0}, "on_each_pair's_order": {"agree": 1, "disagree": 0}, "mean_difference": 4.05, "mean_absolute_difference_as_percent_of_the_mean_size": 43.5, "mean_absolute_difference_in_changes_between_members_as_percent_of_their_mean_size": 69.5}, "HSE06 against r²SCAN+rVV10": {"on_each_member's_sign": {"agree": 2, "disagree": 0}, "on_each_pair's_order": {"agree": 1, "disagree": 0}, "mean_difference": 2.5, "mean_absolute_difference_as_percent_of_the_mean_size": 42.8, "mean_absolute_difference_in_changes_between_members_as_percent_of_their_mean_size": 68.4}}}, {"quantity": "the energy of the change from the bare film, against free HCl at 0 K, in eV for each (HCl taken up)", "methods_and_checks": ["Single points, in VASP unless another code is named, on r²SCAN+rVV10 structures that the learned potential PET-MAD searched, at 0 K with static nuclei. One-shot HSE06 is HSE06's energy and levels on r²SCAN+rVV10's orbitals, without self-consistency. It hasn't been checked against measurements. A search with twice the effort, from another seed, found a lower form, by over 0.02 J/m², in 3 of 34 films with an ending or moved ions that keep their phase. The largest gain was 0.09 J/m², or 8% of their mean surface energy. The records give the forms so found, but a film with no such start may have missed as much."], "members": [{"member": "1 × (HCl taken up) on each face", "note": "It has left its phase, as it was cut, and its middle fits the monoclinic (P2₁/c) crystal. The bare film that its change counts from is only metastable, 0.13 J/m² over one that has left the phase, in r²SCAN+rVV10.", "r²SCAN+rVV10": -2.07, "r²SCAN": -1.923, "PBEsol": -1.894, "LDA": -2.312, "one-shot HSE06": -1.911, "HSE06": -1.909}, {"member": "2 × (HCl taken up) on each face", "note": "A film that we count as having left this phase is 0.08 J/m² lower in r²SCAN+rVV10. The bare film that its change counts from is only metastable, 0.13 J/m² over one that has left the phase, in r²SCAN+rVV10.", "r²SCAN+rVV10": -1.505, "r²SCAN": -1.264, "PBEsol": -1.271, "LDA": -1.752, "one-shot HSE06": -1.099, "HSE06": -1.103}], "agreement": {"margin": 0.03, "all methods": {"on_each_member's_sign": {"agree": 2, "disagree": 0}, "on_each_pair's_order": {"agree": 1, "disagree": 0}}, "r²SCAN against r²SCAN+rVV10": {"on_each_member's_sign": {"agree": 2, "disagree": 0}, "on_each_pair's_order": {"agree": 1, "disagree": 0}, "mean_difference": 0.194, "mean_absolute_difference_as_percent_of_the_mean_size": 10.9, "mean_absolute_difference_in_changes_between_members_as_percent_of_their_mean_size": 16.6}, "PBEsol against r²SCAN+rVV10": {"on_each_member's_sign": {"agree": 2, "disagree": 0}, "on_each_pair's_order": {"agree": 1, "disagree": 0}, "mean_difference": 0.205, "mean_absolute_difference_as_percent_of_the_mean_size": 11.5, "mean_absolute_difference_in_changes_between_members_as_percent_of_their_mean_size": 10.3}, "LDA against r²SCAN+rVV10": {"on_each_member's_sign": {"agree": 2, "disagree": 0}, "on_each_pair's_order": {"agree": 1, "disagree": 0}, "mean_difference": -0.245, "mean_absolute_difference_as_percent_of_the_mean_size": 13.7, "mean_absolute_difference_in_changes_between_members_as_percent_of_their_mean_size": 0.9}, "one-shot HSE06 against r²SCAN+rVV10": {"on_each_member's_sign": {"agree": 2, "disagree": 0}, "on_each_pair's_order": {"agree": 1, "disagree": 0}, "mean_difference": 0.282, "mean_absolute_difference_as_percent_of_the_mean_size": 15.8, "mean_absolute_difference_in_changes_between_members_as_percent_of_their_mean_size": 43.7}, "HSE06 against r²SCAN+rVV10": {"on_each_member's_sign": {"agree": 2, "disagree": 0}, "on_each_pair's_order": {"agree": 1, "disagree": 0}, "mean_difference": 0.281, "mean_absolute_difference_as_percent_of_the_mean_size": 15.7, "mean_absolute_difference_in_changes_between_members_as_percent_of_their_mean_size": 42.7}}}, {"quantity": "the film's energy over the compound's usual crystal, against free NH3 at 0 K, in meV per cation", "methods_and_checks": ["Single points, in VASP unless another code is named, on r²SCAN+rVV10 structures that the learned potential PET-MAD searched, at 0 K with static nuclei. One-shot HSE06 is HSE06's energy and levels on r²SCAN+rVV10's orbitals, without self-consistency. r²SCAN+rVV10's adsorption energies of water, with no vibrations, against 10 heats measured on oxides' powders: 39% off on average (our mark is 25%), and 10 are too large in size; the changes between them are 59% off (mark 50%), and 26 of 33 go the right way. This missed our marks. r²SCAN+rVV10's adsorption energies of water and ammonia, with no vibrations, against 6 from thermal desorption off single faces of TiO2 and MgO: 24% off on average (our mark is 25%), and 5 are too large in size; the changes between them are 40% off (mark 50%), and 6 of 6 go the right way. This met our marks. r²SCAN+rVV10's surface energies with water, against 7 measured on powders: 62% off on average (our mark is 25%), and 0 are too large in size; the changes between them are 92% off (mark 50%), and 13 of 17 go the right way. This missed our marks. A search with twice the effort, from another seed, found a lower form, by over 0.02 J/m², in 3 of 34 films with an ending or moved ions that keep their phase. The largest gain was 0.09 J/m², or 8% of their mean surface energy. The records give the forms so found, but a film with no such start may have missed as much."], "members": [{"member": "1 × (NH3 taken up) on each face", "note": "It has left its phase, as it was cut. The bare film that its change counts from is only metastable, 0.13 J/m² over one that has left the phase, in r²SCAN+rVV10.", "r²SCAN+rVV10": 281.9, "r²SCAN": 246.1, "PBEsol": 224.0, "LDA": 220.4, "one-shot HSE06": 232.2, "HSE06": 231.1}, {"member": "2 × (NH3 taken up) on each face", "note": "A film that we count as having left this phase is 0.32 J/m² lower in r²SCAN+rVV10. The first empty level of the film lies so near the vacuum's that it may be a state of the vacuum. Any faces with which it leaves its phase are passed over, so its faces needn't be those that it has at other thicknesses. The bare film that its change counts from is only metastable, 0.13 J/m² over one that has left the phase, in r²SCAN+rVV10.", "r²SCAN+rVV10": 243.7, "r²SCAN": 255.0, "PBEsol": 222.1, "LDA": 137.5, "one-shot HSE06": 297.2, "HSE06": 294.4}], "agreement": {"margin": 3.0, "all methods": {"on_each_member's_sign": {"agree": 2, "disagree": 0}, "on_each_pair's_order": {"agree": 0, "disagree": 1}}, "r²SCAN against r²SCAN+rVV10": {"on_each_member's_sign": {"agree": 2, "disagree": 0}, "on_each_pair's_order": {"agree": 0, "disagree": 1}, "mean_difference": -12.2, "mean_absolute_difference_as_percent_of_the_mean_size": 9.0, "mean_absolute_difference_in_changes_between_members_as_percent_of_their_mean_size": 123.3}, "PBEsol against r²SCAN+rVV10": {"on_each_member's_sign": {"agree": 2, "disagree": 0}, "on_each_pair's_order": {"agree": 0, "disagree": 0, "too_close_to_tell": 1}, "mean_difference": -39.7, "mean_absolute_difference_as_percent_of_the_mean_size": 15.1, "mean_absolute_difference_in_changes_between_members_as_percent_of_their_mean_size": 95.0}, "LDA against r²SCAN+rVV10": {"on_each_member's_sign": {"agree": 2, "disagree": 0}, "on_each_pair's_order": {"agree": 1, "disagree": 0}, "mean_difference": -83.8, "mean_absolute_difference_as_percent_of_the_mean_size": 31.9, "mean_absolute_difference_in_changes_between_members_as_percent_of_their_mean_size": 117.0}, "one-shot HSE06 against r²SCAN+rVV10": {"on_each_member's_sign": {"agree": 2, "disagree": 0}, "on_each_pair's_order": {"agree": 0, "disagree": 1}, "mean_difference": 1.9, "mean_absolute_difference_as_percent_of_the_mean_size": 19.6, "mean_absolute_difference_in_changes_between_members_as_percent_of_their_mean_size": 270.2}, "HSE06 against r²SCAN+rVV10": {"on_each_member's_sign": {"agree": 2, "disagree": 0}, "on_each_pair's_order": {"agree": 0, "disagree": 1}, "mean_difference": -0.05, "mean_absolute_difference_as_percent_of_the_mean_size": 19.3, "mean_absolute_difference_in_changes_between_members_as_percent_of_their_mean_size": 265.7}}}, {"quantity": "the energy of the change from the bare film, against free NH3 at 0 K, in eV for each (NH3 taken up)", "methods_and_checks": ["Single points, in VASP unless another code is named, on r²SCAN+rVV10 structures that the learned potential PET-MAD searched, at 0 K with static nuclei. One-shot HSE06 is HSE06's energy and levels on r²SCAN+rVV10's orbitals, without self-consistency. r²SCAN+rVV10's adsorption energies of water, with no vibrations, against 10 heats measured on oxides' powders: 39% off on average (our mark is 25%), and 10 are too large in size; the changes between them are 59% off (mark 50%), and 26 of 33 go the right way. This missed our marks. r²SCAN+rVV10's adsorption energies of water and ammonia, with no vibrations, against 6 from thermal desorption off single faces of TiO2 and MgO: 24% off on average (our mark is 25%), and 5 are too large in size; the changes between them are 40% off (mark 50%), and 6 of 6 go the right way. This met our marks. r²SCAN+rVV10's surface energies with water, against 7 measured on powders: 62% off on average (our mark is 25%), and 0 are too large in size; the changes between them are 92% off (mark 50%), and 13 of 17 go the right way. This missed our marks. A search with twice the effort, from another seed, found a lower form, by over 0.02 J/m², in 3 of 34 films with an ending or moved ions that keep their phase. The largest gain was 0.09 J/m², or 8% of their mean surface energy. The records give the forms so found, but a film with no such start may have missed as much."], "members": [{"member": "1 × (NH3 taken up) on each face", "note": "It has left its phase, as it was cut. The bare film that its change counts from is only metastable, 0.13 J/m² over one that has left the phase, in r²SCAN+rVV10.", "r²SCAN+rVV10": -1.599, "r²SCAN": -1.488, "PBEsol": -1.527, "LDA": -1.911, "one-shot HSE06": -1.436, "HSE06": -1.437}, {"member": "2 × (NH3 taken up) on each face", "note": "A film that we count as having left this phase is 0.32 J/m² lower in r²SCAN+rVV10. The first empty level of the film lies so near the vacuum's that it may be a state of the vacuum. Any faces with which it leaves its phase are passed over, so its faces needn't be those that it has at other thicknesses. The bare film that its change counts from is only metastable, 0.13 J/m² over one that has left the phase, in r²SCAN+rVV10.", "r²SCAN+rVV10": -0.914, "r²SCAN": -0.717, "PBEsol": -0.769, "LDA": -1.204, "one-shot HSE06": -0.523, "HSE06": -0.528}], "agreement": {"margin": 0.03, "all methods": {"on_each_member's_sign": {"agree": 2, "disagree": 0}, "on_each_pair's_order": {"agree": 1, "disagree": 0}}, "r²SCAN against r²SCAN+rVV10": {"on_each_member's_sign": {"agree": 2, "disagree": 0}, "on_each_pair's_order": {"agree": 1, "disagree": 0}, "mean_difference": 0.154, "mean_absolute_difference_as_percent_of_the_mean_size": 12.3, "mean_absolute_difference_in_changes_between_members_as_percent_of_their_mean_size": 12.6}, "PBEsol against r²SCAN+rVV10": {"on_each_member's_sign": {"agree": 2, "disagree": 0}, "on_each_pair's_order": {"agree": 1, "disagree": 0}, "mean_difference": 0.109, "mean_absolute_difference_as_percent_of_the_mean_size": 8.6, "mean_absolute_difference_in_changes_between_members_as_percent_of_their_mean_size": 10.7}, "LDA against r²SCAN+rVV10": {"on_each_member's_sign": {"agree": 2, "disagree": 0}, "on_each_pair's_order": {"agree": 1, "disagree": 0}, "mean_difference": -0.301, "mean_absolute_difference_as_percent_of_the_mean_size": 24.0, "mean_absolute_difference_in_changes_between_members_as_percent_of_their_mean_size": 3.2}, "one-shot HSE06 against r²SCAN+rVV10": {"on_each_member's_sign": {"agree": 2, "disagree": 0}, "on_each_pair's_order": {"agree": 1, "disagree": 0}, "mean_difference": 0.277, "mean_absolute_difference_as_percent_of_the_mean_size": 22.0, "mean_absolute_difference_in_changes_between_members_as_percent_of_their_mean_size": 33.3}, "HSE06 against r²SCAN+rVV10": {"on_each_member's_sign": {"agree": 2, "disagree": 0}, "on_each_pair's_order": {"agree": 1, "disagree": 0}, "mean_difference": 0.274, "mean_absolute_difference_as_percent_of_the_mean_size": 21.8, "mean_absolute_difference_in_changes_between_members_as_percent_of_their_mean_size": 32.7}}}, {"quantity": "the film's energy over the compound's usual crystal, against free HF and H2O at 0 K, in meV per cation", "methods_and_checks": ["Single points, in VASP unless another code is named, on r²SCAN+rVV10 structures that the learned potential PET-MAD searched, at 0 K with static nuclei. One-shot HSE06 is HSE06's energy and levels on r²SCAN+rVV10's orbitals, without self-consistency. It hasn't been checked against measurements. A search with twice the effort, from another seed, found a lower form, by over 0.02 J/m², in 3 of 34 films with an ending or moved ions that keep their phase. The largest gain was 0.09 J/m², or 8% of their mean surface energy. The records give the forms so found, but a film with no such start may have missed as much."], "members": [{"member": "1 × (O replaced by 2 F) on each face", "note": "It has left its phase, as it was cut. The bare film that its change counts from is only metastable, 0.13 J/m² over one that has left the phase, in r²SCAN+rVV10.", "r²SCAN+rVV10": 59.9, "r²SCAN": 12.2, "PBEsol": 26.3, "LDA": 19.9, "one-shot HSE06": 7.2, "HSE06": 6.3}, {"member": "2 × (O replaced by 2 F) on each face", "note": "A film that we count as having left this phase is 0.41 J/m² lower in r²SCAN+rVV10. Any faces with which it leaves its phase are passed over, so its faces needn't be those that it has at other thicknesses. The bare film that its change counts from is only metastable, 0.13 J/m² over one that has left the phase, in r²SCAN+rVV10.", "r²SCAN+rVV10": -140.3, "r²SCAN": -157.2, "PBEsol": -103.4, "LDA": -189.0, "one-shot HSE06": -96.1, "HSE06": -99.1}], "agreement": {"margin": 3.0, "all methods": {"on_each_member's_sign": {"agree": 2, "disagree": 0}, "on_each_pair's_order": {"agree": 1, "disagree": 0}}, "r²SCAN against r²SCAN+rVV10": {"on_each_member's_sign": {"agree": 2, "disagree": 0}, "on_each_pair's_order": {"agree": 1, "disagree": 0}, "mean_difference": -32.3, "mean_absolute_difference_as_percent_of_the_mean_size": 32.3, "mean_absolute_difference_in_changes_between_members_as_percent_of_their_mean_size": 15.4}, "PBEsol against r²SCAN+rVV10": {"on_each_member's_sign": {"agree": 2, "disagree": 0}, "on_each_pair's_order": {"agree": 1, "disagree": 0}, "mean_difference": 1.65, "mean_absolute_difference_as_percent_of_the_mean_size": 35.2, "mean_absolute_difference_in_changes_between_members_as_percent_of_their_mean_size": 35.2}, "LDA against r²SCAN+rVV10": {"on_each_member's_sign": {"agree": 2, "disagree": 0}, "on_each_pair's_order": {"agree": 1, "disagree": 0}, "mean_difference": -44.3, "mean_absolute_difference_as_percent_of_the_mean_size": 44.3, "mean_absolute_difference_in_changes_between_members_as_percent_of_their_mean_size": 4.3}, "one-shot HSE06 against r²SCAN+rVV10": {"on_each_member's_sign": {"agree": 2, "disagree": 0}, "on_each_pair's_order": {"agree": 1, "disagree": 0}, "mean_difference": -4.25, "mean_absolute_difference_as_percent_of_the_mean_size": 48.4, "mean_absolute_difference_in_changes_between_members_as_percent_of_their_mean_size": 48.4}, "HSE06 against r²SCAN+rVV10": {"on_each_member's_sign": {"agree": 2, "disagree": 0}, "on_each_pair's_order": {"agree": 1, "disagree": 0}, "mean_difference": -6.2, "mean_absolute_difference_as_percent_of_the_mean_size": 47.4, "mean_absolute_difference_in_changes_between_members_as_percent_of_their_mean_size": 47.4}}}, {"quantity": "the energy of the change from the bare film, against free HF and H2O at 0 K, in eV for each (O replaced by 2 F)", "methods_and_checks": ["Single points, in VASP unless another code is named, on r²SCAN+rVV10 structures that the learned potential PET-MAD searched, at 0 K with static nuclei. One-shot HSE06 is HSE06's energy and levels on r²SCAN+rVV10's orbitals, without self-consistency. It hasn't been checked against measurements. A search with twice the effort, from another seed, found a lower form, by over 0.02 J/m², in 3 of 34 films with an ending or moved ions that keep their phase. The largest gain was 0.09 J/m², or 8% of their mean surface energy. The records give the forms so found, but a film with no such start may have missed as much."], "members": [{"member": "1 × (O replaced by 2 F) on each face", "note": "It has left its phase, as it was cut. The bare film that its change counts from is only metastable, 0.13 J/m² over one that has left the phase, in r²SCAN+rVV10.", "r²SCAN+rVV10": -2.931, "r²SCAN": -2.892, "PBEsol": -2.714, "LDA": -3.114, "one-shot HSE06": -2.786, "HSE06": -2.785}, {"member": "2 × (O replaced by 2 F) on each face", "note": "A film that we count as having left this phase is 0.41 J/m² lower in r²SCAN+rVV10. Any faces with which it leaves its phase are passed over, so its faces needn't be those that it has at other thicknesses. The bare film that its change counts from is only metastable, 0.13 J/m² over one that has left the phase, in r²SCAN+rVV10.", "r²SCAN+rVV10": -2.067, "r²SCAN": -1.954, "PBEsol": -1.746, "LDA": -2.184, "one-shot HSE06": -1.703, "HSE06": -1.709}], "agreement": {"margin": 0.03, "all methods": {"on_each_member's_sign": {"agree": 2, "disagree": 0}, "on_each_pair's_order": {"agree": 1, "disagree": 0}}, "r²SCAN against r²SCAN+rVV10": {"on_each_member's_sign": {"agree": 2, "disagree": 0}, "on_each_pair's_order": {"agree": 1, "disagree": 0}, "mean_difference": 0.076, "mean_absolute_difference_as_percent_of_the_mean_size": 3.0, "mean_absolute_difference_in_changes_between_members_as_percent_of_their_mean_size": 8.6}, "PBEsol against r²SCAN+rVV10": {"on_each_member's_sign": {"agree": 2, "disagree": 0}, "on_each_pair's_order": {"agree": 1, "disagree": 0}, "mean_difference": 0.269, "mean_absolute_difference_as_percent_of_the_mean_size": 10.8, "mean_absolute_difference_in_changes_between_members_as_percent_of_their_mean_size": 12.0}, "LDA against r²SCAN+rVV10": {"on_each_member's_sign": {"agree": 2, "disagree": 0}, "on_each_pair's_order": {"agree": 1, "disagree": 0}, "mean_difference": -0.15, "mean_absolute_difference_as_percent_of_the_mean_size": 6.0, "mean_absolute_difference_in_changes_between_members_as_percent_of_their_mean_size": 7.6}, "one-shot HSE06 against r²SCAN+rVV10": {"on_each_member's_sign": {"agree": 2, "disagree": 0}, "on_each_pair's_order": {"agree": 1, "disagree": 0}, "mean_difference": 0.255, "mean_absolute_difference_as_percent_of_the_mean_size": 10.2, "mean_absolute_difference_in_changes_between_members_as_percent_of_their_mean_size": 25.3}, "HSE06 against r²SCAN+rVV10": {"on_each_member's_sign": {"agree": 2, "disagree": 0}, "on_each_pair's_order": {"agree": 1, "disagree": 0}, "mean_difference": 0.252, "mean_absolute_difference_as_percent_of_the_mean_size": 10.1, "mean_absolute_difference_in_changes_between_members_as_percent_of_their_mean_size": 24.5}}}, {"quantity": "the mean surface energy of its two faces, against free NH3 and H2O at 0 K, in J/m²", "methods_and_checks": ["Single points, in VASP unless another code is named, on r²SCAN+rVV10 structures that the learned potential PET-MAD searched, at 0 K with static nuclei. One-shot HSE06 is HSE06's energy and levels on r²SCAN+rVV10's orbitals, without self-consistency. It hasn't been checked against measurements. A search with twice the effort, from another seed, found a lower form, by over 0.02 J/m², in 3 of 34 films with an ending or moved ions that keep their phase. The largest gain was 0.09 J/m², or 8% of their mean surface energy. The records give the forms so found, but a film with no such start may have missed as much."], "members": [{"member": "1 × (O replaced by NH) on each face", "note": "A film that we count as having left this phase is 0.04 J/m² lower in r²SCAN+rVV10. The bare film that its change counts from is only metastable, 0.13 J/m² over one that has left the phase, in r²SCAN+rVV10.", "r²SCAN+rVV10": 2.346, "r²SCAN": 2.097, "PBEsol": 2.006, "LDA": 2.291, "one-shot HSE06": 1.922, "HSE06": 1.923}, {"member": "2 × (O replaced by NH) on each face", "note": "A film that we count as having left this phase is 0.06 J/m² lower in r²SCAN+rVV10. The bare film that its change counts from is only metastable, 0.13 J/m² over one that has left the phase, in r²SCAN+rVV10.", "r²SCAN+rVV10": 3.119, "r²SCAN": 2.898, "PBEsol": 2.749, "LDA": 3.011, "one-shot HSE06": 2.677, "HSE06": 2.679}, {"member": "1 × (3 O replaced by 2 N) on each face", "note": "It has left its phase, as it was cut, and its middle fits the polar orthorhombic (Pca2₁) crystal. The bare film that its change counts from is only metastable, 0.13 J/m² over one that has left the phase, in r²SCAN+rVV10."}], "agreement": {"margin": 0.02, "all methods": {"on_each_member's_sign": {"agree": 2, "disagree": 0}, "on_each_pair's_order": {"agree": 1, "disagree": 0}}, "r²SCAN against r²SCAN+rVV10": {"on_each_member's_sign": {"agree": 2, "disagree": 0}, "on_each_pair's_order": {"agree": 1, "disagree": 0}, "mean_difference": -0.235, "mean_absolute_difference_as_percent_of_the_mean_size": 8.6, "mean_absolute_difference_in_changes_between_members_as_percent_of_their_mean_size": 3.6}, "PBEsol against r²SCAN+rVV10": {"on_each_member's_sign": {"agree": 2, "disagree": 0}, "on_each_pair's_order": {"agree": 1, "disagree": 0}, "mean_difference": -0.355, "mean_absolute_difference_as_percent_of_the_mean_size": 13.0, "mean_absolute_difference_in_changes_between_members_as_percent_of_their_mean_size": 3.9}, "LDA against r²SCAN+rVV10": {"on_each_member's_sign": {"agree": 2, "disagree": 0}, "on_each_pair's_order": {"agree": 1, "disagree": 0}, "mean_difference": -0.0815, "mean_absolute_difference_as_percent_of_the_mean_size": 3.0, "mean_absolute_difference_in_changes_between_members_as_percent_of_their_mean_size": 6.9}, "one-shot HSE06 against r²SCAN+rVV10": {"on_each_member's_sign": {"agree": 2, "disagree": 0}, "on_each_pair's_order": {"agree": 1, "disagree": 0}, "mean_difference": -0.433, "mean_absolute_difference_as_percent_of_the_mean_size": 15.8, "mean_absolute_difference_in_changes_between_members_as_percent_of_their_mean_size": 2.3}, "HSE06 against r²SCAN+rVV10": {"on_each_member's_sign": {"agree": 2, "disagree": 0}, "on_each_pair's_order": {"agree": 1, "disagree": 0}, "mean_difference": -0.432, "mean_absolute_difference_as_percent_of_the_mean_size": 15.8, "mean_absolute_difference_in_changes_between_members_as_percent_of_their_mean_size": 2.2}}}, {"quantity": "the film's energy over the compound's usual crystal, against free NH3 and H2O at 0 K, in meV per cation", "methods_and_checks": ["Single points, in VASP unless another code is named, on r²SCAN+rVV10 structures that the learned potential PET-MAD searched, at 0 K with static nuclei. One-shot HSE06 is HSE06's energy and levels on r²SCAN+rVV10's orbitals, without self-consistency. It hasn't been checked against measurements. A search with twice the effort, from another seed, found a lower form, by over 0.02 J/m², in 3 of 34 films with an ending or moved ions that keep their phase. The largest gain was 0.09 J/m², or 8% of their mean surface energy. The records give the forms so found, but a film with no such start may have missed as much."], "members": [{"member": "1 × (O replaced by NH) on each face", "note": "A film that we count as having left this phase is 0.04 J/m² lower in r²SCAN+rVV10. The bare film that its change counts from is only metastable, 0.13 J/m² over one that has left the phase, in r²SCAN+rVV10.", "r²SCAN+rVV10": 720.1, "r²SCAN": 672.9, "PBEsol": 641.6, "LDA": 695.3, "one-shot HSE06": 638.1, "HSE06": 637.1}, {"member": "2 × (O replaced by NH) on each face", "note": "A film that we count as having left this phase is 0.06 J/m² lower in r²SCAN+rVV10. The bare film that its change counts from is only metastable, 0.13 J/m² over one that has left the phase, in r²SCAN+rVV10.", "r²SCAN+rVV10": 926.2, "r²SCAN": 886.5, "PBEsol": 839.8, "LDA": 887.3, "one-shot HSE06": 839.4, "HSE06": 838.7}, {"member": "1 × (3 O replaced by 2 N) on each face", "note": "It has left its phase, as it was cut, and its middle fits the polar orthorhombic (Pca2₁) crystal. The bare film that its change counts from is only metastable, 0.13 J/m² over one that has left the phase, in r²SCAN+rVV10.", "r²SCAN+rVV10": 1439.6, "r²SCAN": 1369.0, "PBEsol": 1257.1, "LDA": 1382.8, "one-shot HSE06": 1260.2, "HSE06": 1259.0}], "agreement": {"margin": 3.0, "all methods": {"on_each_member's_sign": {"agree": 3, "disagree": 0}, "on_each_pair's_order": {"agree": 3, "disagree": 0}}, "r²SCAN against r²SCAN+rVV10": {"on_each_member's_sign": {"agree": 3, "disagree": 0}, "on_each_pair's_order": {"agree": 3, "disagree": 0}, "mean_difference": -52.5, "mean_absolute_difference_as_percent_of_the_mean_size": 5.1, "mean_absolute_difference_in_changes_between_members_as_percent_of_their_mean_size": 4.3}, "PBEsol against r²SCAN+rVV10": {"on_each_member's_sign": {"agree": 3, "disagree": 0}, "on_each_pair's_order": {"agree": 3, "disagree": 0}, "mean_difference": -116.0, "mean_absolute_difference_as_percent_of_the_mean_size": 11.3, "mean_absolute_difference_in_changes_between_members_as_percent_of_their_mean_size": 14.5}, "LDA against r²SCAN+rVV10": {"on_each_member's_sign": {"agree": 3, "disagree": 0}, "on_each_pair's_order": {"agree": 3, "disagree": 0}, "mean_difference": -40.2, "mean_absolute_difference_as_percent_of_the_mean_size": 3.9, "mean_absolute_difference_in_changes_between_members_as_percent_of_their_mean_size": 4.4}, "one-shot HSE06 against r²SCAN+rVV10": {"on_each_member's_sign": {"agree": 3, "disagree": 0}, "on_each_pair's_order": {"agree": 3, "disagree": 0}, "mean_difference": -116.0, "mean_absolute_difference_as_percent_of_the_mean_size": 11.3, "mean_absolute_difference_in_changes_between_members_as_percent_of_their_mean_size": 13.5}, "HSE06 against r²SCAN+rVV10": {"on_each_member's_sign": {"agree": 3, "disagree": 0}, "on_each_pair's_order": {"agree": 3, "disagree": 0}, "mean_difference": -117.0, "mean_absolute_difference_as_percent_of_the_mean_size": 11.4, "mean_absolute_difference_in_changes_between_members_as_percent_of_their_mean_size": 13.6}}}, {"quantity": "the energy of the change from the bare film, against free NH3 and H2O at 0 K, in eV for each (O replaced by NH)", "methods_and_checks": ["Single points, in VASP unless another code is named, on r²SCAN+rVV10 structures that the learned potential PET-MAD searched, at 0 K with static nuclei. One-shot HSE06 is HSE06's energy and levels on r²SCAN+rVV10's orbitals, without self-consistency. It hasn't been checked against measurements. A search with twice the effort, from another seed, found a lower form, by over 0.02 J/m², in 3 of 34 films with an ending or moved ions that keep their phase. The largest gain was 0.09 J/m², or 8% of their mean surface energy. The records give the forms so found, but a film with no such start may have missed as much."], "members": [{"member": "1 × (O replaced by NH) on each face", "note": "A film that we count as having left this phase is 0.04 J/m² lower in r²SCAN+rVV10. The bare film that its change counts from is only metastable, 0.13 J/m² over one that has left the phase, in r²SCAN+rVV10.", "r²SCAN+rVV10": 1.029, "r²SCAN": 1.072, "PBEsol": 0.978, "LDA": 0.939, "one-shot HSE06": 0.999, "HSE06": 0.999}, {"member": "2 × (O replaced by NH) on each face", "note": "A film that we count as having left this phase is 0.06 J/m² lower in r²SCAN+rVV10. The bare film that its change counts from is only metastable, 0.13 J/m² over one that has left the phase, in r²SCAN+rVV10.", "r²SCAN+rVV10": 1.133, "r²SCAN": 1.177, "PBEsol": 1.083, "LDA": 1.045, "one-shot HSE06": 1.104, "HSE06": 1.104}], "agreement": {"margin": 0.03, "all methods": {"on_each_member's_sign": {"agree": 2, "disagree": 0}, "on_each_pair's_order": {"agree": 1, "disagree": 0}}, "r²SCAN against r²SCAN+rVV10": {"on_each_member's_sign": {"agree": 2, "disagree": 0}, "on_each_pair's_order": {"agree": 1, "disagree": 0}, "mean_difference": 0.0435, "mean_absolute_difference_as_percent_of_the_mean_size": 4.0, "mean_absolute_difference_in_changes_between_members_as_percent_of_their_mean_size": 1.0}, "PBEsol against r²SCAN+rVV10": {"on_each_member's_sign": {"agree": 2, "disagree": 0}, "on_each_pair's_order": {"agree": 1, "disagree": 0}, "mean_difference": -0.0505, "mean_absolute_difference_as_percent_of_the_mean_size": 4.7, "mean_absolute_difference_in_changes_between_members_as_percent_of_their_mean_size": 1.0}, "LDA against r²SCAN+rVV10": {"on_each_member's_sign": {"agree": 2, "disagree": 0}, "on_each_pair's_order": {"agree": 1, "disagree": 0}, "mean_difference": -0.089, "mean_absolute_difference_as_percent_of_the_mean_size": 8.2, "mean_absolute_difference_in_changes_between_members_as_percent_of_their_mean_size": 1.9}, "one-shot HSE06 against r²SCAN+rVV10": {"on_each_member's_sign": {"agree": 2, "disagree": 0}, "on_each_pair's_order": {"agree": 1, "disagree": 0}, "mean_difference": -0.0295, "mean_absolute_difference_as_percent_of_the_mean_size": 2.7, "mean_absolute_difference_in_changes_between_members_as_percent_of_their_mean_size": 1.0}, "HSE06 against r²SCAN+rVV10": {"on_each_member's_sign": {"agree": 2, "disagree": 0}, "on_each_pair's_order": {"agree": 1, "disagree": 0}, "mean_difference": -0.0295, "mean_absolute_difference_as_percent_of_the_mean_size": 2.7, "mean_absolute_difference_in_changes_between_members_as_percent_of_their_mean_size": 1.0}}}, {"quantity": "the mean surface energy of its two faces, against free O2 at 0 K, in J/m²", "methods_and_checks": ["Single points, in VASP unless another code is named, on r²SCAN+rVV10 structures that the learned potential PET-MAD searched, at 0 K with static nuclei. One-shot HSE06 is HSE06's energy and levels on r²SCAN+rVV10's orbitals, without self-consistency. It hasn't been checked against measurements. A search with twice the effort, from another seed, found a lower form, by over 0.02 J/m², in 3 of 34 films with an ending or moved ions that keep their phase. The largest gain was 0.09 J/m², or 8% of their mean surface energy. The records give the forms so found, but a film with no such start may have missed as much."], "members": [{"member": "1 × (O added as a peroxide) on each face", "note": "A film that we count as having left this phase is 0.05 J/m² lower in r²SCAN+rVV10. The bare film that its change counts from is only metastable, 0.13 J/m² over one that has left the phase, in r²SCAN+rVV10.", "r²SCAN+rVV10": 1.658, "r²SCAN": 1.465, "PBEsol": 1.334, "LDA": 1.439, "one-shot HSE06": 1.451, "HSE06": 1.447}, {"member": "2 × (O added as a peroxide) on each face", "note": "A film that we count as having left this phase is 0.04 J/m² lower in r²SCAN+rVV10. The bare film that its change counts from is only metastable, 0.13 J/m² over one that has left the phase, in r²SCAN+rVV10.", "r²SCAN+rVV10": 2.072, "r²SCAN": 1.933, "PBEsol": 1.675, "LDA": 1.598, "one-shot HSE06": 1.95, "HSE06": 1.941}], "agreement": {"margin": 0.02, "all methods": {"on_each_member's_sign": {"agree": 2, "disagree": 0}, "on_each_pair's_order": {"agree": 1, "disagree": 0}}, "r²SCAN against r²SCAN+rVV10": {"on_each_member's_sign": {"agree": 2, "disagree": 0}, "on_each_pair's_order": {"agree": 1, "disagree": 0}, "mean_difference": -0.166, "mean_absolute_difference_as_percent_of_the_mean_size": 8.9, "mean_absolute_difference_in_changes_between_members_as_percent_of_their_mean_size": 13.0}, "PBEsol against r²SCAN+rVV10": {"on_each_member's_sign": {"agree": 2, "disagree": 0}, "on_each_pair's_order": {"agree": 1, "disagree": 0}, "mean_difference": -0.36, "mean_absolute_difference_as_percent_of_the_mean_size": 19.3, "mean_absolute_difference_in_changes_between_members_as_percent_of_their_mean_size": 17.6}, "LDA against r²SCAN+rVV10": {"on_each_member's_sign": {"agree": 2, "disagree": 0}, "on_each_pair's_order": {"agree": 1, "disagree": 0}, "mean_difference": -0.346, "mean_absolute_difference_as_percent_of_the_mean_size": 18.6, "mean_absolute_difference_in_changes_between_members_as_percent_of_their_mean_size": 61.6}, "one-shot HSE06 against r²SCAN+rVV10": {"on_each_member's_sign": {"agree": 2, "disagree": 0}, "on_each_pair's_order": {"agree": 1, "disagree": 0}, "mean_difference": -0.164, "mean_absolute_difference_as_percent_of_the_mean_size": 8.8, "mean_absolute_difference_in_changes_between_members_as_percent_of_their_mean_size": 20.5}, "HSE06 against r²SCAN+rVV10": {"on_each_member's_sign": {"agree": 2, "disagree": 0}, "on_each_pair's_order": {"agree": 1, "disagree": 0}, "mean_difference": -0.171, "mean_absolute_difference_as_percent_of_the_mean_size": 9.2, "mean_absolute_difference_in_changes_between_members_as_percent_of_their_mean_size": 19.3}}}, {"quantity": "the film's energy over the compound's usual crystal, against free O2 at 0 K, in meV per cation", "methods_and_checks": ["Single points, in VASP unless another code is named, on r²SCAN+rVV10 structures that the learned potential PET-MAD searched, at 0 K with static nuclei. One-shot HSE06 is HSE06's energy and levels on r²SCAN+rVV10's orbitals, without self-consistency. It hasn't been checked against measurements. A search with twice the effort, from another seed, found a lower form, by over 0.02 J/m², in 3 of 34 films with an ending or moved ions that keep their phase. The largest gain was 0.09 J/m², or 8% of their mean surface energy. The records give the forms so found, but a film with no such start may have missed as much."], "members": [{"member": "1 × (O added as a peroxide) on each face", "note": "A film that we count as having left this phase is 0.05 J/m² lower in r²SCAN+rVV10. The bare film that its change counts from is only metastable, 0.13 J/m² over one that has left the phase, in r²SCAN+rVV10.", "r²SCAN+rVV10": 536.6, "r²SCAN": 504.4, "PBEsol": 462.4, "LDA": 468.3, "one-shot HSE06": 512.5, "HSE06": 510.2}, {"member": "2 × (O added as a peroxide) on each face", "note": "A film that we count as having left this phase is 0.04 J/m² lower in r²SCAN+rVV10. The bare film that its change counts from is only metastable, 0.13 J/m² over one that has left the phase, in r²SCAN+rVV10.", "r²SCAN+rVV10": 647.0, "r²SCAN": 629.0, "PBEsol": 553.3, "LDA": 510.6, "one-shot HSE06": 645.7, "HSE06": 641.8}], "agreement": {"margin": 3.0, "all methods": {"on_each_member's_sign": {"agree": 2, "disagree": 0}, "on_each_pair's_order": {"agree": 1, "disagree": 0}}, "r²SCAN against r²SCAN+rVV10": {"on_each_member's_sign": {"agree": 2, "disagree": 0}, "on_each_pair's_order": {"agree": 1, "disagree": 0}, "mean_difference": -25.1, "mean_absolute_difference_as_percent_of_the_mean_size": 4.2, "mean_absolute_difference_in_changes_between_members_as_percent_of_their_mean_size": 12.9}, "PBEsol against r²SCAN+rVV10": {"on_each_member's_sign": {"agree": 2, "disagree": 0}, "on_each_pair's_order": {"agree": 1, "disagree": 0}, "mean_difference": -84.0, "mean_absolute_difference_as_percent_of_the_mean_size": 14.2, "mean_absolute_difference_in_changes_between_members_as_percent_of_their_mean_size": 17.7}, "LDA against r²SCAN+rVV10": {"on_each_member's_sign": {"agree": 2, "disagree": 0}, "on_each_pair's_order": {"agree": 1, "disagree": 0}, "mean_difference": -102.0, "mean_absolute_difference_as_percent_of_the_mean_size": 17.3, "mean_absolute_difference_in_changes_between_members_as_percent_of_their_mean_size": 61.7}, "one-shot HSE06 against r²SCAN+rVV10": {"on_each_member's_sign": {"agree": 2, "disagree": 0}, "on_each_pair's_order": {"agree": 1, "disagree": 0}, "mean_difference": -12.7, "mean_absolute_difference_as_percent_of_the_mean_size": 2.1, "mean_absolute_difference_in_changes_between_members_as_percent_of_their_mean_size": 20.7}, "HSE06 against r²SCAN+rVV10": {"on_each_member's_sign": {"agree": 2, "disagree": 0}, "on_each_pair's_order": {"agree": 1, "disagree": 0}, "mean_difference": -15.8, "mean_absolute_difference_as_percent_of_the_mean_size": 2.7, "mean_absolute_difference_in_changes_between_members_as_percent_of_their_mean_size": 19.2}}}, {"quantity": "the energy of the change from the bare film, against free O2 at 0 K, in eV for each (O added as a peroxide)", "methods_and_checks": ["Single points, in VASP unless another code is named, on r²SCAN+rVV10 structures that the learned potential PET-MAD searched, at 0 K with static nuclei. One-shot HSE06 is HSE06's energy and levels on r²SCAN+rVV10's orbitals, without self-consistency. It hasn't been checked against measurements. A search with twice the effort, from another seed, found a lower form, by over 0.02 J/m², in 3 of 34 films with an ending or moved ions that keep their phase. The largest gain was 0.09 J/m², or 8% of their mean surface energy. The records give the forms so found, but a film with no such start may have missed as much."], "members": [{"member": "1 × (O added as a peroxide) on each face", "note": "A film that we count as having left this phase is 0.05 J/m² lower in r²SCAN+rVV10. The bare film that its change counts from is only metastable, 0.13 J/m² over one that has left the phase, in r²SCAN+rVV10.", "r²SCAN+rVV10": -0.072, "r²SCAN": 0.062, "PBEsol": -0.097, "LDA": -0.423, "one-shot HSE06": 0.246, "HSE06": 0.238}, {"member": "2 × (O added as a peroxide) on each face", "note": "A film that we count as having left this phase is 0.04 J/m² lower in r²SCAN+rVV10. The bare film that its change counts from is only metastable, 0.13 J/m² over one that has left the phase, in r²SCAN+rVV10.", "r²SCAN+rVV10": 0.296, "r²SCAN": 0.405, "PBEsol": 0.224, "LDA": -0.085, "one-shot HSE06": 0.522, "HSE06": 0.514}], "agreement": {"margin": 0.03, "all methods": {"on_each_member's_sign": {"agree": 0, "disagree": 2}, "on_each_pair's_order": {"agree": 1, "disagree": 0}}, "r²SCAN against r²SCAN+rVV10": {"on_each_member's_sign": {"agree": 1, "disagree": 1}, "on_each_pair's_order": {"agree": 1, "disagree": 0}, "mean_difference": 0.122, "mean_absolute_difference_as_percent_of_the_mean_size": 66.0, "mean_absolute_difference_in_changes_between_members_as_percent_of_their_mean_size": 6.8}, "PBEsol against r²SCAN+rVV10": {"on_each_member's_sign": {"agree": 2, "disagree": 0}, "on_each_pair's_order": {"agree": 1, "disagree": 0}, "mean_difference": -0.0485, "mean_absolute_difference_as_percent_of_the_mean_size": 26.4, "mean_absolute_difference_in_changes_between_members_as_percent_of_their_mean_size": 12.8}, "LDA against r²SCAN+rVV10": {"on_each_member's_sign": {"agree": 1, "disagree": 1}, "on_each_pair's_order": {"agree": 1, "disagree": 0}, "mean_difference": -0.366, "mean_absolute_difference_as_percent_of_the_mean_size": 198.9, "mean_absolute_difference_in_changes_between_members_as_percent_of_their_mean_size": 8.2}, "one-shot HSE06 against r²SCAN+rVV10": {"on_each_member's_sign": {"agree": 1, "disagree": 1}, "on_each_pair's_order": {"agree": 1, "disagree": 0}, "mean_difference": 0.272, "mean_absolute_difference_as_percent_of_the_mean_size": 147.8, "mean_absolute_difference_in_changes_between_members_as_percent_of_their_mean_size": 25.0}, "HSE06 against r²SCAN+rVV10": {"on_each_member's_sign": {"agree": 1, "disagree": 1}, "on_each_pair's_order": {"agree": 1, "disagree": 0}, "mean_difference": 0.264, "mean_absolute_difference_as_percent_of_the_mean_size": 143.5, "mean_absolute_difference_in_changes_between_members_as_percent_of_their_mean_size": 25.0}}}]}